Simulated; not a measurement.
{"series": "XPS shifts: added H atoms in amorphous In–Ga–Zn oxides with Ga:Zn = 1:2", "what_changes": "In's share of the cations, and the rate of cooling where the members' names differ in it", "about": "These values are gathered from the members' own records, and the series may have further members that aren't given here. A pair of members is compared in the methods that have both. The methods disagree on it if two put it in opposite orders, each by more than any stated margin, and it's otherwise too close to tell if one is within that margin. Signs are counted likewise. A percentage is null where the mean size is within the margin. Agreement between methods doesn't show that they're right.", "quantities": [{"quantity": "the mean over a film of the Ga 2p shift of a metal with a share of the trapped electrons at charge −1 (with two electrons trapped on metals), with the hole, in eV", "methods_and_checks": ["Plane-wave PAW DFT in VASP 6.6.1, with the potentials In_d, Ga_d_GW, Zn, O and H, at 450 eV, in a periodic amorphous cell of about 72 metal atoms, made self-consistent at the one k-point (¼, ¼, ¼). Each run begins with a rough one in PBEsol, which in a charged cell gives a BRMIX warning, as it starts from neutral atoms. Every run is a single point at a structure that r²SCAN relaxed in our DFT code, in a cell that a learned potential had quenched. A defect's structure is a minimum from a search about one site. It needn't be the lowest there, nor its charge the stable one. The cell has one defect for about 100 O, and a uniform background cancels any charge. Its O are matched to the perfect film's by the least movement, which also names any vacant site, and a distance from the defect is from the nearest of that site and its H. r²SCAN and LAK are meta-GGAs, and HSE06 is a screened hybrid. A shift is a core electron's binding energy, as XPS sees it, less its element's mean in the perfect cell. An initial-state shift has no hole, and is that of the depth of r²SCAN's 1s level, for the metals too. A shift with the hole comes from the cost in total energy of taking an electron from one atom's O 1s, In 3d, Ga 2p or Zn 2p shell and out of the cell, while the valence electrons relax, without spin, and the atoms and the other core electrons are held. That cost less the 1s level's depth is set against its mean over eight O, or two atoms of that metal, drawn at random from the perfect cell, and the difference is added to the initial-state shift. A defect's cell is aligned with the perfect one on the levels of the half of the atoms that lie furthest from the defect. The atoms described are any hydroxyl's O, the nearest metal to any H on metal and, where electrons are trapped, the nearby metal or pair of metals whose spheres gain most s electrons in r²SCAN. Beside an H, those must also match the metals that hold the electrons in our DFT code. If that leaves no O or no metal, the most changed one is added, which is that within 4 Å whose 1s level the defect moves most, up or down. In, Ga and Zn count as bonded to O within 2.65, 2.35 and 2.5 Å, and to H within 2.45, 2.2 and 2.25, and H to O within 1.3. An initial-state shift can have the wrong sign beside a defect: in our first 450 or so defects, r²SCAN's hole added 0.4 to 1.0 eV at a hydroxyl, and took 0.3 to 1.0 eV from a metal with trapped electrons, 0.2 ± 0.1 from a hydride's metal and 0.1 ± 0.2 from an O beside a vacancy. Beside a charged defect that was alone, with no free carriers, the shifts would be roughly 0.2 eV higher for each positive charge and lower for each negative one, which can be 100% of them, and that isn't added. The few drawn atoms leave the zero of the shifts with a hole unsure by about 0.04 eV, or 8% of a shift of 0.5 eV. In five defects' cells, a cutoff of 600 eV or four k-points moved r²SCAN's shifts by at most 0.01 eV, or 2% of their mean size. Between gases, such shifts were within about 5% of those of PySCF with all electrons, though each metal had only two or three gases. No larger cell was tried, and no second code has repeated a film. Against hydroxyls' measured O 1s shifts in eight crystalline hydroxides and oxyhydroxides, r²SCAN's were 14% (0.16 eV) off on average, mostly too small, which passes our bar of 25%. LAK's and HSE06's were 12% off. In amorphous InGaZnO₄, ZnGa₂O₄ and ZnAl₂O₄, seven separations of O 1s from a metal's line, less the same in that metal's own oxide, were 92% (0.23 eV) off in r²SCAN, which misses that bar, though the sources themselves scatter by 0.1 to 0.3 eV. The shifts of metal–metal bonds in GaSe and InSe had the right sign and were 33% too small, but are too few for a test. No shift at a vacancy or a hydride was checked. Sites with no such form, which can be most of them, give no value. Two sites that lead to one form count once, and a quantity is over those that have it in all its methods. The methods share their atoms, so they can agree on a difference that is only the sample's scatter."], "members": [{"member": "In:Ga:Zn = 0:1:2, cooled at 30 K/ps", "note": "Over 18 values, with a standard error of about 0.08. In 18, the form is of a sort that in HSE06 is almost never as stable as charge +1, except in Ga-rich films with no In. In 11, the form leaves a lasting rearrangement of the film. In 3, the form is shallow in r²SCAN, and may ionise in a larger cell. In 4, the form lies over another that a wider search found at its site. In 2, the form relaxes to another structure in HSE06.", "r²SCAN": -0.68, "LAK": -0.7, "HSE06": -0.75}, {"member": "In:Ga:Zn = 1:3:6, cooled at 10 K/ps", "note": "Over 11 values, with a standard error of about 0.06. In 2, the form lies over another that a wider search found at its site. In 11, the form is of a sort that in HSE06 is almost never as stable as charge +1, except in Ga-rich films with no In. In 3, the form leaves a lasting rearrangement of the film. In 1, the form is shallow in r²SCAN, and may ionise in a larger cell.", "r²SCAN": -0.5, "LAK": -0.53, "HSE06": -0.57}, {"member": "In:Ga:Zn = 1:1:2, cooled at 30 K/ps", "note": "Over 8 values, with a standard error of about 0.04. In 6, the form leaves a lasting rearrangement of the film. In 8, the form is of a sort that in HSE06 is almost never as stable as charge +1, except in Ga-rich films with no In. In 1, the form relaxes to another structure in HSE06. In 2, the form is shallow in r²SCAN, and may ionise in a larger cell.", "r²SCAN": -0.58, "LAK": -0.62, "HSE06": -0.64}, {"member": "In:Ga:Zn = 2:1:2, cooled at 10 K/ps", "note": "Over 4 values, with a standard error of about 0.14. In 1, the form is shallow in r²SCAN, and may ionise in a larger cell. In 3, the form leaves a lasting rearrangement of the film. In 4, the form is of a sort that in HSE06 is almost never as stable as charge +1, except in Ga-rich films with no In.", "r²SCAN": -0.36, "LAK": -0.4}, {"member": "In:Ga:Zn = 3:1:2, cooled at 10 K/ps", "note": "Over 7 values, with a standard error of about 0.11. In 7, the form is of a sort that in HSE06 is almost never as stable as charge +1, except in Ga-rich films with no In. In 5, the form is shallow in r²SCAN, and may ionise in a larger cell. In 3, the form lies over another that a wider search found at its site. In 1, the form leaves a lasting rearrangement of the film.", "r²SCAN": -0.63, "LAK": -0.69, "HSE06": -0.72}]}, {"quantity": "the mean over a film of the Ga 2p shift of the most changed metal within 4 Å at charge +1, with the hole, in eV", "methods_and_checks": ["Plane-wave PAW DFT in VASP 6.6.1, with the potentials In_d, Ga_d_GW, Zn, O and H, at 450 eV, in a periodic amorphous cell of about 72 metal atoms, made self-consistent at the one k-point (¼, ¼, ¼). Each run begins with a rough one in PBEsol, which in a charged cell gives a BRMIX warning, as it starts from neutral atoms. Every run is a single point at a structure that r²SCAN relaxed in our DFT code, in a cell that a learned potential had quenched. A defect's structure is a minimum from a search about one site. It needn't be the lowest there, nor its charge the stable one. The cell has one defect for about 100 O, and a uniform background cancels any charge. Its O are matched to the perfect film's by the least movement, which also names any vacant site, and a distance from the defect is from the nearest of that site and its H. r²SCAN and LAK are meta-GGAs, and HSE06 is a screened hybrid. A shift is a core electron's binding energy, as XPS sees it, less its element's mean in the perfect cell. An initial-state shift has no hole, and is that of the depth of r²SCAN's 1s level, for the metals too. A shift with the hole comes from the cost in total energy of taking an electron from one atom's O 1s, In 3d, Ga 2p or Zn 2p shell and out of the cell, while the valence electrons relax, without spin, and the atoms and the other core electrons are held. That cost less the 1s level's depth is set against its mean over eight O, or two atoms of that metal, drawn at random from the perfect cell, and the difference is added to the initial-state shift. A defect's cell is aligned with the perfect one on the levels of the half of the atoms that lie furthest from the defect. The atoms described are any hydroxyl's O, the nearest metal to any H on metal and, where electrons are trapped, the nearby metal or pair of metals whose spheres gain most s electrons in r²SCAN. Beside an H, those must also match the metals that hold the electrons in our DFT code. If that leaves no O or no metal, the most changed one is added, which is that within 4 Å whose 1s level the defect moves most, up or down. In, Ga and Zn count as bonded to O within 2.65, 2.35 and 2.5 Å, and to H within 2.45, 2.2 and 2.25, and H to O within 1.3. An initial-state shift can have the wrong sign beside a defect: in our first 450 or so defects, r²SCAN's hole added 0.4 to 1.0 eV at a hydroxyl, and took 0.3 to 1.0 eV from a metal with trapped electrons, 0.2 ± 0.1 from a hydride's metal and 0.1 ± 0.2 from an O beside a vacancy. Beside a charged defect that was alone, with no free carriers, the shifts would be roughly 0.2 eV higher for each positive charge and lower for each negative one, which can be 100% of them, and that isn't added. The few drawn atoms leave the zero of the shifts with a hole unsure by about 0.04 eV, or 8% of a shift of 0.5 eV. In five defects' cells, a cutoff of 600 eV or four k-points moved r²SCAN's shifts by at most 0.01 eV, or 2% of their mean size. Between gases, such shifts were within about 5% of those of PySCF with all electrons, though each metal had only two or three gases. No larger cell was tried, and no second code has repeated a film. Against hydroxyls' measured O 1s shifts in eight crystalline hydroxides and oxyhydroxides, r²SCAN's were 14% (0.16 eV) off on average, mostly too small, which passes our bar of 25%. LAK's and HSE06's were 12% off. In amorphous InGaZnO₄, ZnGa₂O₄ and ZnAl₂O₄, seven separations of O 1s from a metal's line, less the same in that metal's own oxide, were 92% (0.23 eV) off in r²SCAN, which misses that bar, though the sources themselves scatter by 0.1 to 0.3 eV. The shifts of metal–metal bonds in GaSe and InSe had the right sign and were 33% too small, but are too few for a test. No shift at a vacancy or a hydride was checked. Sites with no such form, which can be most of them, give no value. Two sites that lead to one form count once, and a quantity is over those that have it in all its methods. The methods share their atoms, so they can agree on a difference that is only the sample's scatter."], "members": [{"member": "In:Ga:Zn = 0:1:2, cooled at 30 K/ps", "note": "Over 10 values, with a standard error of about 0.08. In 6, the form leaves a lasting rearrangement of the film. In 1, the form lies over another that a wider search found at its site.", "LAK": 0.2}, {"member": "In:Ga:Zn = 1:3:6, cooled at 10 K/ps", "note": "Over 6 values, with a standard error of about 0.08. In 1, the form leaves a lasting rearrangement of the film. In 1, the form lies over another that a wider search found at its site.", "LAK": 0.22}, {"member": "In:Ga:Zn = 1:1:2, cooled at 30 K/ps", "note": "Over 11 values, with a standard error of about 0.06. In 1, the form leaves a lasting rearrangement of the film."}, {"member": "In:Ga:Zn = 3:1:2, cooled at 10 K/ps", "note": "Over 7 values, with a standard error of about 0.14. In 1, the form leaves a lasting rearrangement of the film. In 1, the form lies over another that a wider search found at its site. In 1, the form relaxes to another structure in HSE06.", "r²SCAN": -0.01, "LAK": -0.01, "HSE06": -0.01}]}, {"quantity": "the mean over a film of the Ga 2p shift of the nearest metal to an H on metal at charge −1, with the hole, in eV", "methods_and_checks": ["Plane-wave PAW DFT in VASP 6.6.1, with the potentials In_d, Ga_d_GW, Zn, O and H, at 450 eV, in a periodic amorphous cell of about 72 metal atoms, made self-consistent at the one k-point (¼, ¼, ¼). Each run begins with a rough one in PBEsol, which in a charged cell gives a BRMIX warning, as it starts from neutral atoms. Every run is a single point at a structure that r²SCAN relaxed in our DFT code, in a cell that a learned potential had quenched. A defect's structure is a minimum from a search about one site. It needn't be the lowest there, nor its charge the stable one. The cell has one defect for about 100 O, and a uniform background cancels any charge. Its O are matched to the perfect film's by the least movement, which also names any vacant site, and a distance from the defect is from the nearest of that site and its H. r²SCAN and LAK are meta-GGAs, and HSE06 is a screened hybrid. A shift is a core electron's binding energy, as XPS sees it, less its element's mean in the perfect cell. An initial-state shift has no hole, and is that of the depth of r²SCAN's 1s level, for the metals too. A shift with the hole comes from the cost in total energy of taking an electron from one atom's O 1s, In 3d, Ga 2p or Zn 2p shell and out of the cell, while the valence electrons relax, without spin, and the atoms and the other core electrons are held. That cost less the 1s level's depth is set against its mean over eight O, or two atoms of that metal, drawn at random from the perfect cell, and the difference is added to the initial-state shift. A defect's cell is aligned with the perfect one on the levels of the half of the atoms that lie furthest from the defect. The atoms described are any hydroxyl's O, the nearest metal to any H on metal and, where electrons are trapped, the nearby metal or pair of metals whose spheres gain most s electrons in r²SCAN. Beside an H, those must also match the metals that hold the electrons in our DFT code. If that leaves no O or no metal, the most changed one is added, which is that within 4 Å whose 1s level the defect moves most, up or down. In, Ga and Zn count as bonded to O within 2.65, 2.35 and 2.5 Å, and to H within 2.45, 2.2 and 2.25, and H to O within 1.3. An initial-state shift can have the wrong sign beside a defect: in our first 450 or so defects, r²SCAN's hole added 0.4 to 1.0 eV at a hydroxyl, and took 0.3 to 1.0 eV from a metal with trapped electrons, 0.2 ± 0.1 from a hydride's metal and 0.1 ± 0.2 from an O beside a vacancy. Beside a charged defect that was alone, with no free carriers, the shifts would be roughly 0.2 eV higher for each positive charge and lower for each negative one, which can be 100% of them, and that isn't added. The few drawn atoms leave the zero of the shifts with a hole unsure by about 0.04 eV, or 8% of a shift of 0.5 eV. In five defects' cells, a cutoff of 600 eV or four k-points moved r²SCAN's shifts by at most 0.01 eV, or 2% of their mean size. Between gases, such shifts were within about 5% of those of PySCF with all electrons, though each metal had only two or three gases. No larger cell was tried, and no second code has repeated a film. Against hydroxyls' measured O 1s shifts in eight crystalline hydroxides and oxyhydroxides, r²SCAN's were 14% (0.16 eV) off on average, mostly too small, which passes our bar of 25%. LAK's and HSE06's were 12% off. In amorphous InGaZnO₄, ZnGa₂O₄ and ZnAl₂O₄, seven separations of O 1s from a metal's line, less the same in that metal's own oxide, were 92% (0.23 eV) off in r²SCAN, which misses that bar, though the sources themselves scatter by 0.1 to 0.3 eV. The shifts of metal–metal bonds in GaSe and InSe had the right sign and were 33% too small, but are too few for a test. No shift at a vacancy or a hydride was checked. Sites with no such form, which can be most of them, give no value. Two sites that lead to one form count once, and a quantity is over those that have it in all its methods. The methods share their atoms, so they can agree on a difference that is only the sample's scatter."], "members": [{"member": "In:Ga:Zn = 0:1:2, cooled at 30 K/ps", "note": "Over 7 values, with a standard error of about 0.08. In 7, the form is of a sort that usually isn't the lowest at this charge. In 3, the form leaves a lasting rearrangement of the film.", "r²SCAN": -0.13, "HSE06": -0.15}, {"member": "In:Ga:Zn = 1:3:6, cooled at 10 K/ps", "note": "Over 8 values, with a standard error of about 0.09. In 8, the form is of a sort that usually isn't the lowest at this charge. In 1, the form leaves a lasting rearrangement of the film."}, {"member": "In:Ga:Zn = 1:1:2, cooled at 30 K/ps", "note": "Over 9 values, with a standard error of about 0.05. In 9, the form is of a sort that usually isn't the lowest at this charge. In 3, the form leaves a lasting rearrangement of the film.", "LAK": -0.11, "HSE06": -0.13}, {"member": "In:Ga:Zn = 2:1:2, cooled at 10 K/ps", "note": "Over 5 values, with a standard error of about 0.08. In 5, the form is of a sort that usually isn't the lowest at this charge. In 2, the form leaves a lasting rearrangement of the film.", "r²SCAN": -0.08, "LAK": -0.06, "HSE06": -0.09}, {"member": "In:Ga:Zn = 3:1:2, cooled at 10 K/ps", "note": "Over 5 values, with a standard error of about 0.10. In 1, the form leaves a lasting rearrangement of the film. In 5, the form is of a sort that usually isn't the lowest at this charge. In 1, the form relaxes to another structure in HSE06.", "r²SCAN": -0.04, "LAK": -0.04, "HSE06": -0.05}]}, {"quantity": "the mean over a film of the O 1s shift of a hydroxyl's O at charge +1, with the hole, in eV", "methods_and_checks": ["Plane-wave PAW DFT in VASP 6.6.1, with the potentials In_d, Ga_d_GW, Zn, O and H, at 450 eV, in a periodic amorphous cell of about 72 metal atoms, made self-consistent at the one k-point (¼, ¼, ¼). Each run begins with a rough one in PBEsol, which in a charged cell gives a BRMIX warning, as it starts from neutral atoms. Every run is a single point at a structure that r²SCAN relaxed in our DFT code, in a cell that a learned potential had quenched. A defect's structure is a minimum from a search about one site. It needn't be the lowest there, nor its charge the stable one. The cell has one defect for about 100 O, and a uniform background cancels any charge. Its O are matched to the perfect film's by the least movement, which also names any vacant site, and a distance from the defect is from the nearest of that site and its H. r²SCAN and LAK are meta-GGAs, and HSE06 is a screened hybrid. A shift is a core electron's binding energy, as XPS sees it, less its element's mean in the perfect cell. An initial-state shift has no hole, and is that of the depth of r²SCAN's 1s level, for the metals too. A shift with the hole comes from the cost in total energy of taking an electron from one atom's O 1s, In 3d, Ga 2p or Zn 2p shell and out of the cell, while the valence electrons relax, without spin, and the atoms and the other core electrons are held. That cost less the 1s level's depth is set against its mean over eight O, or two atoms of that metal, drawn at random from the perfect cell, and the difference is added to the initial-state shift. A defect's cell is aligned with the perfect one on the levels of the half of the atoms that lie furthest from the defect. The atoms described are any hydroxyl's O, the nearest metal to any H on metal and, where electrons are trapped, the nearby metal or pair of metals whose spheres gain most s electrons in r²SCAN. Beside an H, those must also match the metals that hold the electrons in our DFT code. If that leaves no O or no metal, the most changed one is added, which is that within 4 Å whose 1s level the defect moves most, up or down. In, Ga and Zn count as bonded to O within 2.65, 2.35 and 2.5 Å, and to H within 2.45, 2.2 and 2.25, and H to O within 1.3. An initial-state shift can have the wrong sign beside a defect: in our first 450 or so defects, r²SCAN's hole added 0.4 to 1.0 eV at a hydroxyl, and took 0.3 to 1.0 eV from a metal with trapped electrons, 0.2 ± 0.1 from a hydride's metal and 0.1 ± 0.2 from an O beside a vacancy. Beside a charged defect that was alone, with no free carriers, the shifts would be roughly 0.2 eV higher for each positive charge and lower for each negative one, which can be 100% of them, and that isn't added. The few drawn atoms leave the zero of the shifts with a hole unsure by about 0.04 eV, or 8% of a shift of 0.5 eV. In five defects' cells, a cutoff of 600 eV or four k-points moved r²SCAN's shifts by at most 0.01 eV, or 2% of their mean size. Between gases, such shifts were within about 5% of those of PySCF with all electrons, though each metal had only two or three gases. No larger cell was tried, and no second code has repeated a film. Against hydroxyls' measured O 1s shifts in eight crystalline hydroxides and oxyhydroxides, r²SCAN's were 14% (0.16 eV) off on average, mostly too small, which passes our bar of 25%. LAK's and HSE06's were 12% off. In amorphous InGaZnO₄, ZnGa₂O₄ and ZnAl₂O₄, seven separations of O 1s from a metal's line, less the same in that metal's own oxide, were 92% (0.23 eV) off in r²SCAN, which misses that bar, though the sources themselves scatter by 0.1 to 0.3 eV. The shifts of metal–metal bonds in GaSe and InSe had the right sign and were 33% too small, but are too few for a test. No shift at a vacancy or a hydride was checked. Sites with no such form, which can be most of them, give no value. Two sites that lead to one form count once, and a quantity is over those that have it in all its methods. The methods share their atoms, so they can agree on a difference that is only the sample's scatter."], "members": [{"member": "In:Ga:Zn = 0:1:2, cooled at 30 K/ps", "note": "Over 27 values, with a standard error of about 0.09. In 14, the form leaves a lasting rearrangement of the film. In 1, the form lies over another that a wider search found at its site.", "r²SCAN": 1.33, "LAK": 1.46, "HSE06": 1.35}, {"member": "In:Ga:Zn = 1:3:6, cooled at 10 K/ps", "note": "Over 31 values, with a standard error of about 0.08. In 9, the form leaves a lasting rearrangement of the film. In 1, the form relaxes to another structure in HSE06. In 1, the form lies over another that a wider search found at its site.", "r²SCAN": 1.44, "LAK": 1.57, "HSE06": 1.47}, {"member": "In:Ga:Zn = 1:1:2, cooled at 30 K/ps", "note": "Over 34 values, with a standard error of about 0.07. In 3, the form lies over another that a wider search found at its site. In 7, the form leaves a lasting rearrangement of the film.", "r²SCAN": 1.53, "LAK": 1.67, "HSE06": 1.57}, {"member": "In:Ga:Zn = 2:1:2, cooled at 10 K/ps", "note": "Over 28 values, with a standard error of about 0.07. In 8, the form leaves a lasting rearrangement of the film. In 5, the form lies over another that a wider search found at its site. In 1, the form relaxes to another structure in HSE06.", "r²SCAN": 1.43, "LAK": 1.57, "HSE06": 1.45}, {"member": "In:Ga:Zn = 3:1:2, cooled at 10 K/ps", "note": "Over 29 values, with a standard error of about 0.07. In 4, the form leaves a lasting rearrangement of the film. In 2, the form lies over another that a wider search found at its site. In 2, the form relaxes to another structure in HSE06.", "r²SCAN": 1.47, "LAK": 1.61, "HSE06": 1.48}], "agreement": {"margin": 0.13, "all methods": {"on_each_member's_sign": {"agree": 5, "disagree": 0}, "on_each_pair's_order": {"agree": 1, "disagree": 0, "too_close_to_tell": 9}}, "LAK against r²SCAN": {"on_each_member's_sign": {"agree": 5, "disagree": 0}, "on_each_pair's_order": {"agree": 2, "disagree": 0, "too_close_to_tell": 8}, "mean_difference": 0.136, "mean_absolute_difference_as_percent_of_the_mean_size": 9.4, "mean_absolute_difference_in_changes_between_members_as_percent_of_their_mean_size": null}, "HSE06 against r²SCAN": {"on_each_member's_sign": {"agree": 5, "disagree": 0}, "on_each_pair's_order": {"agree": 1, "disagree": 0, "too_close_to_tell": 9}, "mean_difference": 0.024, "mean_absolute_difference_as_percent_of_the_mean_size": 1.7, "mean_absolute_difference_in_changes_between_members_as_percent_of_their_mean_size": null}}}, {"quantity": "the mean over a film of the O 1s shift of a hydroxyl's O at charge −1 (with two electrons trapped on metals), with the hole, in eV", "methods_and_checks": ["Plane-wave PAW DFT in VASP 6.6.1, with the potentials In_d, Ga_d_GW, Zn, O and H, at 450 eV, in a periodic amorphous cell of about 72 metal atoms, made self-consistent at the one k-point (¼, ¼, ¼). Each run begins with a rough one in PBEsol, which in a charged cell gives a BRMIX warning, as it starts from neutral atoms. Every run is a single point at a structure that r²SCAN relaxed in our DFT code, in a cell that a learned potential had quenched. A defect's structure is a minimum from a search about one site. It needn't be the lowest there, nor its charge the stable one. The cell has one defect for about 100 O, and a uniform background cancels any charge. Its O are matched to the perfect film's by the least movement, which also names any vacant site, and a distance from the defect is from the nearest of that site and its H. r²SCAN and LAK are meta-GGAs, and HSE06 is a screened hybrid. A shift is a core electron's binding energy, as XPS sees it, less its element's mean in the perfect cell. An initial-state shift has no hole, and is that of the depth of r²SCAN's 1s level, for the metals too. A shift with the hole comes from the cost in total energy of taking an electron from one atom's O 1s, In 3d, Ga 2p or Zn 2p shell and out of the cell, while the valence electrons relax, without spin, and the atoms and the other core electrons are held. That cost less the 1s level's depth is set against its mean over eight O, or two atoms of that metal, drawn at random from the perfect cell, and the difference is added to the initial-state shift. A defect's cell is aligned with the perfect one on the levels of the half of the atoms that lie furthest from the defect. The atoms described are any hydroxyl's O, the nearest metal to any H on metal and, where electrons are trapped, the nearby metal or pair of metals whose spheres gain most s electrons in r²SCAN. Beside an H, those must also match the metals that hold the electrons in our DFT code. If that leaves no O or no metal, the most changed one is added, which is that within 4 Å whose 1s level the defect moves most, up or down. In, Ga and Zn count as bonded to O within 2.65, 2.35 and 2.5 Å, and to H within 2.45, 2.2 and 2.25, and H to O within 1.3. An initial-state shift can have the wrong sign beside a defect: in our first 450 or so defects, r²SCAN's hole added 0.4 to 1.0 eV at a hydroxyl, and took 0.3 to 1.0 eV from a metal with trapped electrons, 0.2 ± 0.1 from a hydride's metal and 0.1 ± 0.2 from an O beside a vacancy. Beside a charged defect that was alone, with no free carriers, the shifts would be roughly 0.2 eV higher for each positive charge and lower for each negative one, which can be 100% of them, and that isn't added. The few drawn atoms leave the zero of the shifts with a hole unsure by about 0.04 eV, or 8% of a shift of 0.5 eV. In five defects' cells, a cutoff of 600 eV or four k-points moved r²SCAN's shifts by at most 0.01 eV, or 2% of their mean size. Between gases, such shifts were within about 5% of those of PySCF with all electrons, though each metal had only two or three gases. No larger cell was tried, and no second code has repeated a film. Against hydroxyls' measured O 1s shifts in eight crystalline hydroxides and oxyhydroxides, r²SCAN's were 14% (0.16 eV) off on average, mostly too small, which passes our bar of 25%. LAK's and HSE06's were 12% off. In amorphous InGaZnO₄, ZnGa₂O₄ and ZnAl₂O₄, seven separations of O 1s from a metal's line, less the same in that metal's own oxide, were 92% (0.23 eV) off in r²SCAN, which misses that bar, though the sources themselves scatter by 0.1 to 0.3 eV. The shifts of metal–metal bonds in GaSe and InSe had the right sign and were 33% too small, but are too few for a test. No shift at a vacancy or a hydride was checked. Sites with no such form, which can be most of them, give no value. Two sites that lead to one form count once, and a quantity is over those that have it in all its methods. The methods share their atoms, so they can agree on a difference that is only the sample's scatter."], "members": [{"member": "In:Ga:Zn = 0:1:2, cooled at 30 K/ps", "note": "Over 32 values, with a standard error of about 0.10. In 32, the form is of a sort that in HSE06 is almost never as stable as charge +1, except in Ga-rich films with no In. In 17, the form leaves a lasting rearrangement of the film. In 10, the form lies over another that a wider search found at its site. In 7, the form is shallow in r²SCAN, and may ionise in a larger cell. In 1, the form relaxes to another structure in HSE06.", "r²SCAN": 1.02, "LAK": 1.13, "HSE06": 1.02}, {"member": "In:Ga:Zn = 1:3:6, cooled at 10 K/ps", "note": "Over 32 values, with a standard error of about 0.10. In 32, the form is of a sort that in HSE06 is almost never as stable as charge +1, except in Ga-rich films with no In. In 4, the form lies over another that a wider search found at its site. In 9, the form is shallow in r²SCAN, and may ionise in a larger cell. In 15, the form leaves a lasting rearrangement of the film.", "r²SCAN": 0.88, "LAK": 1.0, "HSE06": 0.87}, {"member": "In:Ga:Zn = 1:1:2, cooled at 30 K/ps", "note": "Over 33 values, with a standard error of about 0.08. In 20, the form leaves a lasting rearrangement of the film. In 33, the form is of a sort that in HSE06 is almost never as stable as charge +1, except in Ga-rich films with no In. In 1, the form relaxes to another structure in HSE06. In 17, the form is shallow in r²SCAN, and may ionise in a larger cell. In 8, the form lies over another that a wider search found at its site.", "r²SCAN": 1.05, "LAK": 1.15, "HSE06": 1.04}, {"member": "In:Ga:Zn = 2:1:2, cooled at 10 K/ps", "note": "Over 30 values, with a standard error of about 0.08. In 19, the form is shallow in r²SCAN, and may ionise in a larger cell. In 19, the form leaves a lasting rearrangement of the film. In 30, the form is of a sort that in HSE06 is almost never as stable as charge +1, except in Ga-rich films with no In. In 6, the form lies over another that a wider search found at its site. In 2, the form relaxes to another structure in HSE06.", "r²SCAN": 0.95, "LAK": 1.05, "HSE06": 0.93}, {"member": "In:Ga:Zn = 3:1:2, cooled at 10 K/ps", "note": "Over 28 values, with a standard error of about 0.09. In 20, the form is shallow in r²SCAN, and may ionise in a larger cell. In 28, the form is of a sort that in HSE06 is almost never as stable as charge +1, except in Ga-rich films with no In. In 11, the form leaves a lasting rearrangement of the film. In 3, the form relaxes to another structure in HSE06. In 3, the form lies over another that a wider search found at its site.", "r²SCAN": 1.29, "LAK": 1.41, "HSE06": 1.28}], "agreement": {"margin": 0.15, "all methods": {"on_each_member's_sign": {"agree": 5, "disagree": 0}, "on_each_pair's_order": {"agree": 4, "disagree": 0, "too_close_to_tell": 6}}, "LAK against r²SCAN": {"on_each_member's_sign": {"agree": 5, "disagree": 0}, "on_each_pair's_order": {"agree": 4, "disagree": 0, "too_close_to_tell": 6}, "mean_difference": 0.11, "mean_absolute_difference_as_percent_of_the_mean_size": 10.6, "mean_absolute_difference_in_changes_between_members_as_percent_of_their_mean_size": 6.5}, "HSE06 against r²SCAN": {"on_each_member's_sign": {"agree": 5, "disagree": 0}, "on_each_pair's_order": {"agree": 5, "disagree": 0, "too_close_to_tell": 5}, "mean_difference": -0.01, "mean_absolute_difference_as_percent_of_the_mean_size": 1.0, "mean_absolute_difference_in_changes_between_members_as_percent_of_their_mean_size": 4.3}}}, {"quantity": "the mean over a film of the O 1s shift of the most changed O within 4 Å at charge −1, with the hole, in eV", "methods_and_checks": ["Plane-wave PAW DFT in VASP 6.6.1, with the potentials In_d, Ga_d_GW, Zn, O and H, at 450 eV, in a periodic amorphous cell of about 72 metal atoms, made self-consistent at the one k-point (¼, ¼, ¼). Each run begins with a rough one in PBEsol, which in a charged cell gives a BRMIX warning, as it starts from neutral atoms. Every run is a single point at a structure that r²SCAN relaxed in our DFT code, in a cell that a learned potential had quenched. A defect's structure is a minimum from a search about one site. It needn't be the lowest there, nor its charge the stable one. The cell has one defect for about 100 O, and a uniform background cancels any charge. Its O are matched to the perfect film's by the least movement, which also names any vacant site, and a distance from the defect is from the nearest of that site and its H. r²SCAN and LAK are meta-GGAs, and HSE06 is a screened hybrid. A shift is a core electron's binding energy, as XPS sees it, less its element's mean in the perfect cell. An initial-state shift has no hole, and is that of the depth of r²SCAN's 1s level, for the metals too. A shift with the hole comes from the cost in total energy of taking an electron from one atom's O 1s, In 3d, Ga 2p or Zn 2p shell and out of the cell, while the valence electrons relax, without spin, and the atoms and the other core electrons are held. That cost less the 1s level's depth is set against its mean over eight O, or two atoms of that metal, drawn at random from the perfect cell, and the difference is added to the initial-state shift. A defect's cell is aligned with the perfect one on the levels of the half of the atoms that lie furthest from the defect. The atoms described are any hydroxyl's O, the nearest metal to any H on metal and, where electrons are trapped, the nearby metal or pair of metals whose spheres gain most s electrons in r²SCAN. Beside an H, those must also match the metals that hold the electrons in our DFT code. If that leaves no O or no metal, the most changed one is added, which is that within 4 Å whose 1s level the defect moves most, up or down. In, Ga and Zn count as bonded to O within 2.65, 2.35 and 2.5 Å, and to H within 2.45, 2.2 and 2.25, and H to O within 1.3. An initial-state shift can have the wrong sign beside a defect: in our first 450 or so defects, r²SCAN's hole added 0.4 to 1.0 eV at a hydroxyl, and took 0.3 to 1.0 eV from a metal with trapped electrons, 0.2 ± 0.1 from a hydride's metal and 0.1 ± 0.2 from an O beside a vacancy. Beside a charged defect that was alone, with no free carriers, the shifts would be roughly 0.2 eV higher for each positive charge and lower for each negative one, which can be 100% of them, and that isn't added. The few drawn atoms leave the zero of the shifts with a hole unsure by about 0.04 eV, or 8% of a shift of 0.5 eV. In five defects' cells, a cutoff of 600 eV or four k-points moved r²SCAN's shifts by at most 0.01 eV, or 2% of their mean size. Between gases, such shifts were within about 5% of those of PySCF with all electrons, though each metal had only two or three gases. No larger cell was tried, and no second code has repeated a film. Against hydroxyls' measured O 1s shifts in eight crystalline hydroxides and oxyhydroxides, r²SCAN's were 14% (0.16 eV) off on average, mostly too small, which passes our bar of 25%. LAK's and HSE06's were 12% off. In amorphous InGaZnO₄, ZnGa₂O₄ and ZnAl₂O₄, seven separations of O 1s from a metal's line, less the same in that metal's own oxide, were 92% (0.23 eV) off in r²SCAN, which misses that bar, though the sources themselves scatter by 0.1 to 0.3 eV. The shifts of metal–metal bonds in GaSe and InSe had the right sign and were 33% too small, but are too few for a test. No shift at a vacancy or a hydride was checked. Sites with no such form, which can be most of them, give no value. Two sites that lead to one form count once, and a quantity is over those that have it in all its methods. The methods share their atoms, so they can agree on a difference that is only the sample's scatter."], "members": [{"member": "In:Ga:Zn = 0:1:2, cooled at 30 K/ps", "note": "Over 29 values, with a standard error of about 0.08. In 29, the form is of a sort that usually isn't the lowest at this charge. In 13, the form leaves a lasting rearrangement of the film. In 1, the form lies over another that a wider search found at its site.", "HSE06": -0.3}, {"member": "In:Ga:Zn = 1:3:6, cooled at 10 K/ps", "note": "Over 32 values, with a standard error of about 0.08. In 32, the form is of a sort that usually isn't the lowest at this charge. In 10, the form leaves a lasting rearrangement of the film."}, {"member": "In:Ga:Zn = 1:1:2, cooled at 30 K/ps", "note": "Over 33 values, with a standard error of about 0.07. In 33, the form is of a sort that usually isn't the lowest at this charge. In 13, the form leaves a lasting rearrangement of the film. In 1, the form lies over another that a wider search found at its site."}, {"member": "In:Ga:Zn = 2:1:2, cooled at 10 K/ps", "note": "Over 28 values, with a standard error of about 0.08. In 28, the form is of a sort that usually isn't the lowest at this charge. In 8, the form leaves a lasting rearrangement of the film. In 1, the form relaxes to another structure in HSE06.", "r²SCAN": -0.4}, {"member": "In:Ga:Zn = 3:1:2, cooled at 10 K/ps", "note": "Over 28 values, with a standard error of about 0.06. In 28, the form is of a sort that usually isn't the lowest at this charge. In 8, the form leaves a lasting rearrangement of the film. In 2, the form relaxes to another structure in HSE06."}]}, {"quantity": "the mean over a film of the Zn 2p shift of a metal with a share of the trapped electrons at charge −1 (with two electrons trapped on metals), with the hole, in eV", "methods_and_checks": ["Plane-wave PAW DFT in VASP 6.6.1, with the potentials In_d, Ga_d_GW, Zn, O and H, at 450 eV, in a periodic amorphous cell of about 72 metal atoms, made self-consistent at the one k-point (¼, ¼, ¼). Each run begins with a rough one in PBEsol, which in a charged cell gives a BRMIX warning, as it starts from neutral atoms. Every run is a single point at a structure that r²SCAN relaxed in our DFT code, in a cell that a learned potential had quenched. A defect's structure is a minimum from a search about one site. It needn't be the lowest there, nor its charge the stable one. The cell has one defect for about 100 O, and a uniform background cancels any charge. Its O are matched to the perfect film's by the least movement, which also names any vacant site, and a distance from the defect is from the nearest of that site and its H. r²SCAN and LAK are meta-GGAs, and HSE06 is a screened hybrid. A shift is a core electron's binding energy, as XPS sees it, less its element's mean in the perfect cell. An initial-state shift has no hole, and is that of the depth of r²SCAN's 1s level, for the metals too. A shift with the hole comes from the cost in total energy of taking an electron from one atom's O 1s, In 3d, Ga 2p or Zn 2p shell and out of the cell, while the valence electrons relax, without spin, and the atoms and the other core electrons are held. That cost less the 1s level's depth is set against its mean over eight O, or two atoms of that metal, drawn at random from the perfect cell, and the difference is added to the initial-state shift. A defect's cell is aligned with the perfect one on the levels of the half of the atoms that lie furthest from the defect. The atoms described are any hydroxyl's O, the nearest metal to any H on metal and, where electrons are trapped, the nearby metal or pair of metals whose spheres gain most s electrons in r²SCAN. Beside an H, those must also match the metals that hold the electrons in our DFT code. If that leaves no O or no metal, the most changed one is added, which is that within 4 Å whose 1s level the defect moves most, up or down. In, Ga and Zn count as bonded to O within 2.65, 2.35 and 2.5 Å, and to H within 2.45, 2.2 and 2.25, and H to O within 1.3. An initial-state shift can have the wrong sign beside a defect: in our first 450 or so defects, r²SCAN's hole added 0.4 to 1.0 eV at a hydroxyl, and took 0.3 to 1.0 eV from a metal with trapped electrons, 0.2 ± 0.1 from a hydride's metal and 0.1 ± 0.2 from an O beside a vacancy. Beside a charged defect that was alone, with no free carriers, the shifts would be roughly 0.2 eV higher for each positive charge and lower for each negative one, which can be 100% of them, and that isn't added. The few drawn atoms leave the zero of the shifts with a hole unsure by about 0.04 eV, or 8% of a shift of 0.5 eV. In five defects' cells, a cutoff of 600 eV or four k-points moved r²SCAN's shifts by at most 0.01 eV, or 2% of their mean size. Between gases, such shifts were within about 5% of those of PySCF with all electrons, though each metal had only two or three gases. No larger cell was tried, and no second code has repeated a film. Against hydroxyls' measured O 1s shifts in eight crystalline hydroxides and oxyhydroxides, r²SCAN's were 14% (0.16 eV) off on average, mostly too small, which passes our bar of 25%. LAK's and HSE06's were 12% off. In amorphous InGaZnO₄, ZnGa₂O₄ and ZnAl₂O₄, seven separations of O 1s from a metal's line, less the same in that metal's own oxide, were 92% (0.23 eV) off in r²SCAN, which misses that bar, though the sources themselves scatter by 0.1 to 0.3 eV. The shifts of metal–metal bonds in GaSe and InSe had the right sign and were 33% too small, but are too few for a test. No shift at a vacancy or a hydride was checked. Sites with no such form, which can be most of them, give no value. Two sites that lead to one form count once, and a quantity is over those that have it in all its methods. The methods share their atoms, so they can agree on a difference that is only the sample's scatter."], "members": [{"member": "In:Ga:Zn = 0:1:2, cooled at 30 K/ps", "note": "Over 38 values, with a standard error of about 0.05. In 38, the form is of a sort that in HSE06 is almost never as stable as charge +1, except in Ga-rich films with no In. In 22, the form leaves a lasting rearrangement of the film. In 12, the form lies over another that a wider search found at its site. In 8, the form is shallow in r²SCAN, and may ionise in a larger cell.", "r²SCAN": -0.17, "LAK": -0.2}, {"member": "In:Ga:Zn = 1:3:6, cooled at 10 K/ps", "note": "Over 29 values, with a standard error of about 0.06. In 9, the form is shallow in r²SCAN, and may ionise in a larger cell. In 29, the form is of a sort that in HSE06 is almost never as stable as charge +1, except in Ga-rich films with no In. In 16, the form leaves a lasting rearrangement of the film. In 4, the form lies over another that a wider search found at its site.", "r²SCAN": -0.1, "LAK": -0.15, "HSE06": -0.17}, {"member": "In:Ga:Zn = 1:1:2, cooled at 30 K/ps", "note": "Over 11 values, with a standard error of about 0.09. In 5, the form lies over another that a wider search found at its site. In 11, the form is of a sort that in HSE06 is almost never as stable as charge +1, except in Ga-rich films with no In. In 7, the form leaves a lasting rearrangement of the film. In 3, the form is shallow in r²SCAN, and may ionise in a larger cell.", "r²SCAN": 0.01, "LAK": -0.05, "HSE06": -0.05}, {"member": "In:Ga:Zn = 2:1:2, cooled at 10 K/ps", "note": "Over 13 values, with a standard error of about 0.11. In 8, the form is shallow in r²SCAN, and may ionise in a larger cell. In 13, the form is of a sort that in HSE06 is almost never as stable as charge +1, except in Ga-rich films with no In. In 9, the form leaves a lasting rearrangement of the film. In 2, the form lies over another that a wider search found at its site.", "r²SCAN": -0.14, "LAK": -0.22, "HSE06": -0.22}]}, {"quantity": "the mean over a film of the Zn 2p shift of the most changed metal within 4 Å at charge +1, with the hole, in eV", "methods_and_checks": ["Plane-wave PAW DFT in VASP 6.6.1, with the potentials In_d, Ga_d_GW, Zn, O and H, at 450 eV, in a periodic amorphous cell of about 72 metal atoms, made self-consistent at the one k-point (¼, ¼, ¼). Each run begins with a rough one in PBEsol, which in a charged cell gives a BRMIX warning, as it starts from neutral atoms. Every run is a single point at a structure that r²SCAN relaxed in our DFT code, in a cell that a learned potential had quenched. A defect's structure is a minimum from a search about one site. It needn't be the lowest there, nor its charge the stable one. The cell has one defect for about 100 O, and a uniform background cancels any charge. Its O are matched to the perfect film's by the least movement, which also names any vacant site, and a distance from the defect is from the nearest of that site and its H. r²SCAN and LAK are meta-GGAs, and HSE06 is a screened hybrid. A shift is a core electron's binding energy, as XPS sees it, less its element's mean in the perfect cell. An initial-state shift has no hole, and is that of the depth of r²SCAN's 1s level, for the metals too. A shift with the hole comes from the cost in total energy of taking an electron from one atom's O 1s, In 3d, Ga 2p or Zn 2p shell and out of the cell, while the valence electrons relax, without spin, and the atoms and the other core electrons are held. That cost less the 1s level's depth is set against its mean over eight O, or two atoms of that metal, drawn at random from the perfect cell, and the difference is added to the initial-state shift. A defect's cell is aligned with the perfect one on the levels of the half of the atoms that lie furthest from the defect. The atoms described are any hydroxyl's O, the nearest metal to any H on metal and, where electrons are trapped, the nearby metal or pair of metals whose spheres gain most s electrons in r²SCAN. Beside an H, those must also match the metals that hold the electrons in our DFT code. If that leaves no O or no metal, the most changed one is added, which is that within 4 Å whose 1s level the defect moves most, up or down. In, Ga and Zn count as bonded to O within 2.65, 2.35 and 2.5 Å, and to H within 2.45, 2.2 and 2.25, and H to O within 1.3. An initial-state shift can have the wrong sign beside a defect: in our first 450 or so defects, r²SCAN's hole added 0.4 to 1.0 eV at a hydroxyl, and took 0.3 to 1.0 eV from a metal with trapped electrons, 0.2 ± 0.1 from a hydride's metal and 0.1 ± 0.2 from an O beside a vacancy. Beside a charged defect that was alone, with no free carriers, the shifts would be roughly 0.2 eV higher for each positive charge and lower for each negative one, which can be 100% of them, and that isn't added. The few drawn atoms leave the zero of the shifts with a hole unsure by about 0.04 eV, or 8% of a shift of 0.5 eV. In five defects' cells, a cutoff of 600 eV or four k-points moved r²SCAN's shifts by at most 0.01 eV, or 2% of their mean size. Between gases, such shifts were within about 5% of those of PySCF with all electrons, though each metal had only two or three gases. No larger cell was tried, and no second code has repeated a film. Against hydroxyls' measured O 1s shifts in eight crystalline hydroxides and oxyhydroxides, r²SCAN's were 14% (0.16 eV) off on average, mostly too small, which passes our bar of 25%. LAK's and HSE06's were 12% off. In amorphous InGaZnO₄, ZnGa₂O₄ and ZnAl₂O₄, seven separations of O 1s from a metal's line, less the same in that metal's own oxide, were 92% (0.23 eV) off in r²SCAN, which misses that bar, though the sources themselves scatter by 0.1 to 0.3 eV. The shifts of metal–metal bonds in GaSe and InSe had the right sign and were 33% too small, but are too few for a test. No shift at a vacancy or a hydride was checked. Sites with no such form, which can be most of them, give no value. Two sites that lead to one form count once, and a quantity is over those that have it in all its methods. The methods share their atoms, so they can agree on a difference that is only the sample's scatter."], "members": [{"member": "In:Ga:Zn = 0:1:2, cooled at 30 K/ps", "note": "Over 17 values, with a standard error of about 0.10. In 8, the form leaves a lasting rearrangement of the film."}, {"member": "In:Ga:Zn = 1:3:6, cooled at 10 K/ps", "note": "Over 22 values, with a standard error of about 0.09. In 7, the form leaves a lasting rearrangement of the film. In 1, the form relaxes to another structure in HSE06.", "r²SCAN": 0.31, "LAK": 0.31, "HSE06": 0.33}, {"member": "In:Ga:Zn = 1:1:2, cooled at 30 K/ps", "note": "Over 17 values, with a standard error of about 0.07. In 3, the form lies over another that a wider search found at its site. In 4, the form leaves a lasting rearrangement of the film."}, {"member": "In:Ga:Zn = 2:1:2, cooled at 10 K/ps", "note": "Over 14 values, with a standard error of about 0.10. In 2, the form lies over another that a wider search found at its site. In 1, the form relaxes to another structure in HSE06. In 3, the form leaves a lasting rearrangement of the film.", "r²SCAN": 0.05, "LAK": 0.04, "HSE06": 0.05}, {"member": "In:Ga:Zn = 3:1:2, cooled at 10 K/ps", "note": "Over 11 values, with a standard error of about 0.11. In 2, the form leaves a lasting rearrangement of the film. In 1, the form lies over another that a wider search found at its site.", "LAK": 0.14}]}, {"quantity": "the mean over a film of the Zn 2p shift of the nearest metal to an H on metal at charge −1, with the hole, in eV", "methods_and_checks": ["Plane-wave PAW DFT in VASP 6.6.1, with the potentials In_d, Ga_d_GW, Zn, O and H, at 450 eV, in a periodic amorphous cell of about 72 metal atoms, made self-consistent at the one k-point (¼, ¼, ¼). Each run begins with a rough one in PBEsol, which in a charged cell gives a BRMIX warning, as it starts from neutral atoms. Every run is a single point at a structure that r²SCAN relaxed in our DFT code, in a cell that a learned potential had quenched. A defect's structure is a minimum from a search about one site. It needn't be the lowest there, nor its charge the stable one. The cell has one defect for about 100 O, and a uniform background cancels any charge. Its O are matched to the perfect film's by the least movement, which also names any vacant site, and a distance from the defect is from the nearest of that site and its H. r²SCAN and LAK are meta-GGAs, and HSE06 is a screened hybrid. A shift is a core electron's binding energy, as XPS sees it, less its element's mean in the perfect cell. An initial-state shift has no hole, and is that of the depth of r²SCAN's 1s level, for the metals too. A shift with the hole comes from the cost in total energy of taking an electron from one atom's O 1s, In 3d, Ga 2p or Zn 2p shell and out of the cell, while the valence electrons relax, without spin, and the atoms and the other core electrons are held. That cost less the 1s level's depth is set against its mean over eight O, or two atoms of that metal, drawn at random from the perfect cell, and the difference is added to the initial-state shift. A defect's cell is aligned with the perfect one on the levels of the half of the atoms that lie furthest from the defect. The atoms described are any hydroxyl's O, the nearest metal to any H on metal and, where electrons are trapped, the nearby metal or pair of metals whose spheres gain most s electrons in r²SCAN. Beside an H, those must also match the metals that hold the electrons in our DFT code. If that leaves no O or no metal, the most changed one is added, which is that within 4 Å whose 1s level the defect moves most, up or down. In, Ga and Zn count as bonded to O within 2.65, 2.35 and 2.5 Å, and to H within 2.45, 2.2 and 2.25, and H to O within 1.3. An initial-state shift can have the wrong sign beside a defect: in our first 450 or so defects, r²SCAN's hole added 0.4 to 1.0 eV at a hydroxyl, and took 0.3 to 1.0 eV from a metal with trapped electrons, 0.2 ± 0.1 from a hydride's metal and 0.1 ± 0.2 from an O beside a vacancy. Beside a charged defect that was alone, with no free carriers, the shifts would be roughly 0.2 eV higher for each positive charge and lower for each negative one, which can be 100% of them, and that isn't added. The few drawn atoms leave the zero of the shifts with a hole unsure by about 0.04 eV, or 8% of a shift of 0.5 eV. In five defects' cells, a cutoff of 600 eV or four k-points moved r²SCAN's shifts by at most 0.01 eV, or 2% of their mean size. Between gases, such shifts were within about 5% of those of PySCF with all electrons, though each metal had only two or three gases. No larger cell was tried, and no second code has repeated a film. Against hydroxyls' measured O 1s shifts in eight crystalline hydroxides and oxyhydroxides, r²SCAN's were 14% (0.16 eV) off on average, mostly too small, which passes our bar of 25%. LAK's and HSE06's were 12% off. In amorphous InGaZnO₄, ZnGa₂O₄ and ZnAl₂O₄, seven separations of O 1s from a metal's line, less the same in that metal's own oxide, were 92% (0.23 eV) off in r²SCAN, which misses that bar, though the sources themselves scatter by 0.1 to 0.3 eV. The shifts of metal–metal bonds in GaSe and InSe had the right sign and were 33% too small, but are too few for a test. No shift at a vacancy or a hydride was checked. Sites with no such form, which can be most of them, give no value. Two sites that lead to one form count once, and a quantity is over those that have it in all its methods. The methods share their atoms, so they can agree on a difference that is only the sample's scatter."], "members": [{"member": "In:Ga:Zn = 0:1:2, cooled at 30 K/ps", "note": "Over 22 values, with a standard error of about 0.06. In 22, the form is of a sort that usually isn't the lowest at this charge. In 10, the form leaves a lasting rearrangement of the film. In 1, the form lies over another that a wider search found at its site.", "r²SCAN": 0.0, "LAK": -0.03, "HSE06": -0.04}, {"member": "In:Ga:Zn = 1:3:6, cooled at 10 K/ps", "note": "Over 23 values, with a standard error of about 0.06. In 23, the form is of a sort that usually isn't the lowest at this charge. In 9, the form leaves a lasting rearrangement of the film.", "r²SCAN": 0.11, "LAK": 0.09, "HSE06": 0.09}, {"member": "In:Ga:Zn = 1:1:2, cooled at 30 K/ps", "note": "Over 22 values, with a standard error of about 0.06. In 22, the form is of a sort that usually isn't the lowest at this charge. In 8, the form leaves a lasting rearrangement of the film. In 1, the form lies over another that a wider search found at its site.", "r²SCAN": -0.05, "LAK": -0.08, "HSE06": -0.06}, {"member": "In:Ga:Zn = 2:1:2, cooled at 10 K/ps", "note": "Over 16 values, with a standard error of about 0.08. In 16, the form is of a sort that usually isn't the lowest at this charge. In 4, the form leaves a lasting rearrangement of the film.", "r²SCAN": -0.07, "HSE06": -0.1}, {"member": "In:Ga:Zn = 3:1:2, cooled at 10 K/ps", "note": "Over 13 values, with a standard error of about 0.06. In 13, the form is of a sort that usually isn't the lowest at this charge. In 4, the form leaves a lasting rearrangement of the film. In 1, the form relaxes to another structure in HSE06.", "r²SCAN": 0.05, "LAK": 0.04, "HSE06": 0.03}]}, {"quantity": "the mean over a film of the change from the perfect film in the mean initial-state shift of the O other than a hydroxyl's within 4 Å of the defect at charge +1, in eV", "methods_and_checks": ["Plane-wave PAW DFT in VASP 6.6.1, with the potentials In_d, Ga_d_GW, Zn, O and H, at 450 eV, in a periodic amorphous cell of about 72 metal atoms, made self-consistent at the one k-point (¼, ¼, ¼). Each run begins with a rough one in PBEsol, which in a charged cell gives a BRMIX warning, as it starts from neutral atoms. Every run is a single point at a structure that r²SCAN relaxed in our DFT code, in a cell that a learned potential had quenched. A defect's structure is a minimum from a search about one site. It needn't be the lowest there, nor its charge the stable one. The cell has one defect for about 100 O, and a uniform background cancels any charge. Its O are matched to the perfect film's by the least movement, which also names any vacant site, and a distance from the defect is from the nearest of that site and its H. r²SCAN and LAK are meta-GGAs, and HSE06 is a screened hybrid. A shift is a core electron's binding energy, as XPS sees it, less its element's mean in the perfect cell. An initial-state shift has no hole, and is that of the depth of r²SCAN's 1s level, for the metals too. A shift with the hole comes from the cost in total energy of taking an electron from one atom's O 1s, In 3d, Ga 2p or Zn 2p shell and out of the cell, while the valence electrons relax, without spin, and the atoms and the other core electrons are held. That cost less the 1s level's depth is set against its mean over eight O, or two atoms of that metal, drawn at random from the perfect cell, and the difference is added to the initial-state shift. A defect's cell is aligned with the perfect one on the levels of the half of the atoms that lie furthest from the defect. The atoms described are any hydroxyl's O, the nearest metal to any H on metal and, where electrons are trapped, the nearby metal or pair of metals whose spheres gain most s electrons in r²SCAN. Beside an H, those must also match the metals that hold the electrons in our DFT code. If that leaves no O or no metal, the most changed one is added, which is that within 4 Å whose 1s level the defect moves most, up or down. In, Ga and Zn count as bonded to O within 2.65, 2.35 and 2.5 Å, and to H within 2.45, 2.2 and 2.25, and H to O within 1.3. An initial-state shift can have the wrong sign beside a defect: in our first 450 or so defects, r²SCAN's hole added 0.4 to 1.0 eV at a hydroxyl, and took 0.3 to 1.0 eV from a metal with trapped electrons, 0.2 ± 0.1 from a hydride's metal and 0.1 ± 0.2 from an O beside a vacancy. Beside a charged defect that was alone, with no free carriers, the shifts would be roughly 0.2 eV higher for each positive charge and lower for each negative one, which can be 100% of them, and that isn't added. The few drawn atoms leave the zero of the shifts with a hole unsure by about 0.04 eV, or 8% of a shift of 0.5 eV. In five defects' cells, a cutoff of 600 eV or four k-points moved r²SCAN's shifts by at most 0.01 eV, or 2% of their mean size. Between gases, such shifts were within about 5% of those of PySCF with all electrons, though each metal had only two or three gases. No larger cell was tried, and no second code has repeated a film. Against hydroxyls' measured O 1s shifts in eight crystalline hydroxides and oxyhydroxides, r²SCAN's were 14% (0.16 eV) off on average, mostly too small, which passes our bar of 25%. LAK's and HSE06's were 12% off. In amorphous InGaZnO₄, ZnGa₂O₄ and ZnAl₂O₄, seven separations of O 1s from a metal's line, less the same in that metal's own oxide, were 92% (0.23 eV) off in r²SCAN, which misses that bar, though the sources themselves scatter by 0.1 to 0.3 eV. The shifts of metal–metal bonds in GaSe and InSe had the right sign and were 33% too small, but are too few for a test. No shift at a vacancy or a hydride was checked. Sites with no such form, which can be most of them, give no value. Two sites that lead to one form count once, and a quantity is over those that have it in all its methods. The methods share their atoms, so they can agree on a difference that is only the sample's scatter."], "members": [{"member": "In:Ga:Zn = 0:1:2, cooled at 30 K/ps", "note": "Over 27 values, with a standard error of about 0.02. In 14, the form leaves a lasting rearrangement of the film. In 1, the form lies over another that a wider search found at its site.", "r²SCAN": 0.09}, {"member": "In:Ga:Zn = 1:3:6, cooled at 10 K/ps", "note": "Over 31 values, with a standard error of about 0.01. In 9, the form leaves a lasting rearrangement of the film. In 1, the form relaxes to another structure in HSE06. In 1, the form lies over another that a wider search found at its site.", "r²SCAN": 0.1}, {"member": "In:Ga:Zn = 1:1:2, cooled at 30 K/ps", "note": "Over 34 values, with a standard error of about 0.01. In 3, the form lies over another that a wider search found at its site. In 7, the form leaves a lasting rearrangement of the film.", "r²SCAN": 0.11}, {"member": "In:Ga:Zn = 2:1:2, cooled at 10 K/ps", "note": "Over 28 values, with a standard error of about 0.02. In 8, the form leaves a lasting rearrangement of the film. In 5, the form lies over another that a wider search found at its site. In 1, the form relaxes to another structure in HSE06.", "r²SCAN": 0.08}, {"member": "In:Ga:Zn = 3:1:2, cooled at 10 K/ps", "note": "Over 29 values, with a standard error of about 0.02. In 4, the form leaves a lasting rearrangement of the film. In 2, the form lies over another that a wider search found at its site. In 2, the form relaxes to another structure in HSE06.", "r²SCAN": 0.07}]}, {"quantity": "the mean over a film of the change from the perfect film in the mean initial-state shift of the O other than a hydroxyl's within 4 Å of the defect at charge −1 (with two electrons trapped on metals), in eV", "methods_and_checks": ["Plane-wave PAW DFT in VASP 6.6.1, with the potentials In_d, Ga_d_GW, Zn, O and H, at 450 eV, in a periodic amorphous cell of about 72 metal atoms, made self-consistent at the one k-point (¼, ¼, ¼). Each run begins with a rough one in PBEsol, which in a charged cell gives a BRMIX warning, as it starts from neutral atoms. Every run is a single point at a structure that r²SCAN relaxed in our DFT code, in a cell that a learned potential had quenched. A defect's structure is a minimum from a search about one site. It needn't be the lowest there, nor its charge the stable one. The cell has one defect for about 100 O, and a uniform background cancels any charge. Its O are matched to the perfect film's by the least movement, which also names any vacant site, and a distance from the defect is from the nearest of that site and its H. r²SCAN and LAK are meta-GGAs, and HSE06 is a screened hybrid. A shift is a core electron's binding energy, as XPS sees it, less its element's mean in the perfect cell. An initial-state shift has no hole, and is that of the depth of r²SCAN's 1s level, for the metals too. A shift with the hole comes from the cost in total energy of taking an electron from one atom's O 1s, In 3d, Ga 2p or Zn 2p shell and out of the cell, while the valence electrons relax, without spin, and the atoms and the other core electrons are held. That cost less the 1s level's depth is set against its mean over eight O, or two atoms of that metal, drawn at random from the perfect cell, and the difference is added to the initial-state shift. A defect's cell is aligned with the perfect one on the levels of the half of the atoms that lie furthest from the defect. The atoms described are any hydroxyl's O, the nearest metal to any H on metal and, where electrons are trapped, the nearby metal or pair of metals whose spheres gain most s electrons in r²SCAN. Beside an H, those must also match the metals that hold the electrons in our DFT code. If that leaves no O or no metal, the most changed one is added, which is that within 4 Å whose 1s level the defect moves most, up or down. In, Ga and Zn count as bonded to O within 2.65, 2.35 and 2.5 Å, and to H within 2.45, 2.2 and 2.25, and H to O within 1.3. An initial-state shift can have the wrong sign beside a defect: in our first 450 or so defects, r²SCAN's hole added 0.4 to 1.0 eV at a hydroxyl, and took 0.3 to 1.0 eV from a metal with trapped electrons, 0.2 ± 0.1 from a hydride's metal and 0.1 ± 0.2 from an O beside a vacancy. Beside a charged defect that was alone, with no free carriers, the shifts would be roughly 0.2 eV higher for each positive charge and lower for each negative one, which can be 100% of them, and that isn't added. The few drawn atoms leave the zero of the shifts with a hole unsure by about 0.04 eV, or 8% of a shift of 0.5 eV. In five defects' cells, a cutoff of 600 eV or four k-points moved r²SCAN's shifts by at most 0.01 eV, or 2% of their mean size. Between gases, such shifts were within about 5% of those of PySCF with all electrons, though each metal had only two or three gases. No larger cell was tried, and no second code has repeated a film. Against hydroxyls' measured O 1s shifts in eight crystalline hydroxides and oxyhydroxides, r²SCAN's were 14% (0.16 eV) off on average, mostly too small, which passes our bar of 25%. LAK's and HSE06's were 12% off. In amorphous InGaZnO₄, ZnGa₂O₄ and ZnAl₂O₄, seven separations of O 1s from a metal's line, less the same in that metal's own oxide, were 92% (0.23 eV) off in r²SCAN, which misses that bar, though the sources themselves scatter by 0.1 to 0.3 eV. The shifts of metal–metal bonds in GaSe and InSe had the right sign and were 33% too small, but are too few for a test. No shift at a vacancy or a hydride was checked. Sites with no such form, which can be most of them, give no value. Two sites that lead to one form count once, and a quantity is over those that have it in all its methods. The methods share their atoms, so they can agree on a difference that is only the sample's scatter."], "members": [{"member": "In:Ga:Zn = 0:1:2, cooled at 30 K/ps", "note": "Over 32 values, with a standard error of about 0.02. In 32, the form is of a sort that in HSE06 is almost never as stable as charge +1, except in Ga-rich films with no In. In 17, the form leaves a lasting rearrangement of the film. In 10, the form lies over another that a wider search found at its site. In 7, the form is shallow in r²SCAN, and may ionise in a larger cell. In 1, the form relaxes to another structure in HSE06.", "r²SCAN": -0.04}, {"member": "In:Ga:Zn = 1:3:6, cooled at 10 K/ps", "note": "Over 32 values, with a standard error of about 0.02. In 32, the form is of a sort that in HSE06 is almost never as stable as charge +1, except in Ga-rich films with no In. In 4, the form lies over another that a wider search found at its site. In 9, the form is shallow in r²SCAN, and may ionise in a larger cell. In 15, the form leaves a lasting rearrangement of the film.", "r²SCAN": -0.09}, {"member": "In:Ga:Zn = 1:1:2, cooled at 30 K/ps", "note": "Over 33 values, with a standard error of about 0.02. In 20, the form leaves a lasting rearrangement of the film. In 33, the form is of a sort that in HSE06 is almost never as stable as charge +1, except in Ga-rich films with no In. In 1, the form relaxes to another structure in HSE06. In 17, the form is shallow in r²SCAN, and may ionise in a larger cell. In 8, the form lies over another that a wider search found at its site.", "r²SCAN": -0.05}, {"member": "In:Ga:Zn = 2:1:2, cooled at 10 K/ps", "note": "Over 30 values, with a standard error of about 0.02. In 19, the form is shallow in r²SCAN, and may ionise in a larger cell. In 19, the form leaves a lasting rearrangement of the film. In 30, the form is of a sort that in HSE06 is almost never as stable as charge +1, except in Ga-rich films with no In. In 6, the form lies over another that a wider search found at its site. In 2, the form relaxes to another structure in HSE06.", "r²SCAN": -0.05}, {"member": "In:Ga:Zn = 3:1:2, cooled at 10 K/ps", "note": "Over 28 values, with a standard error of about 0.03. In 20, the form is shallow in r²SCAN, and may ionise in a larger cell. In 28, the form is of a sort that in HSE06 is almost never as stable as charge +1, except in Ga-rich films with no In. In 11, the form leaves a lasting rearrangement of the film. In 3, the form relaxes to another structure in HSE06. In 3, the form lies over another that a wider search found at its site.", "r²SCAN": -0.03}]}, {"quantity": "the mean over a film of the change from the perfect film in the mean initial-state shift of the O within 4 Å of the defect at charge −1, in eV", "methods_and_checks": ["Plane-wave PAW DFT in VASP 6.6.1, with the potentials In_d, Ga_d_GW, Zn, O and H, at 450 eV, in a periodic amorphous cell of about 72 metal atoms, made self-consistent at the one k-point (¼, ¼, ¼). Each run begins with a rough one in PBEsol, which in a charged cell gives a BRMIX warning, as it starts from neutral atoms. Every run is a single point at a structure that r²SCAN relaxed in our DFT code, in a cell that a learned potential had quenched. A defect's structure is a minimum from a search about one site. It needn't be the lowest there, nor its charge the stable one. The cell has one defect for about 100 O, and a uniform background cancels any charge. Its O are matched to the perfect film's by the least movement, which also names any vacant site, and a distance from the defect is from the nearest of that site and its H. r²SCAN and LAK are meta-GGAs, and HSE06 is a screened hybrid. A shift is a core electron's binding energy, as XPS sees it, less its element's mean in the perfect cell. An initial-state shift has no hole, and is that of the depth of r²SCAN's 1s level, for the metals too. A shift with the hole comes from the cost in total energy of taking an electron from one atom's O 1s, In 3d, Ga 2p or Zn 2p shell and out of the cell, while the valence electrons relax, without spin, and the atoms and the other core electrons are held. That cost less the 1s level's depth is set against its mean over eight O, or two atoms of that metal, drawn at random from the perfect cell, and the difference is added to the initial-state shift. A defect's cell is aligned with the perfect one on the levels of the half of the atoms that lie furthest from the defect. The atoms described are any hydroxyl's O, the nearest metal to any H on metal and, where electrons are trapped, the nearby metal or pair of metals whose spheres gain most s electrons in r²SCAN. Beside an H, those must also match the metals that hold the electrons in our DFT code. If that leaves no O or no metal, the most changed one is added, which is that within 4 Å whose 1s level the defect moves most, up or down. In, Ga and Zn count as bonded to O within 2.65, 2.35 and 2.5 Å, and to H within 2.45, 2.2 and 2.25, and H to O within 1.3. An initial-state shift can have the wrong sign beside a defect: in our first 450 or so defects, r²SCAN's hole added 0.4 to 1.0 eV at a hydroxyl, and took 0.3 to 1.0 eV from a metal with trapped electrons, 0.2 ± 0.1 from a hydride's metal and 0.1 ± 0.2 from an O beside a vacancy. Beside a charged defect that was alone, with no free carriers, the shifts would be roughly 0.2 eV higher for each positive charge and lower for each negative one, which can be 100% of them, and that isn't added. The few drawn atoms leave the zero of the shifts with a hole unsure by about 0.04 eV, or 8% of a shift of 0.5 eV. In five defects' cells, a cutoff of 600 eV or four k-points moved r²SCAN's shifts by at most 0.01 eV, or 2% of their mean size. Between gases, such shifts were within about 5% of those of PySCF with all electrons, though each metal had only two or three gases. No larger cell was tried, and no second code has repeated a film. Against hydroxyls' measured O 1s shifts in eight crystalline hydroxides and oxyhydroxides, r²SCAN's were 14% (0.16 eV) off on average, mostly too small, which passes our bar of 25%. LAK's and HSE06's were 12% off. In amorphous InGaZnO₄, ZnGa₂O₄ and ZnAl₂O₄, seven separations of O 1s from a metal's line, less the same in that metal's own oxide, were 92% (0.23 eV) off in r²SCAN, which misses that bar, though the sources themselves scatter by 0.1 to 0.3 eV. The shifts of metal–metal bonds in GaSe and InSe had the right sign and were 33% too small, but are too few for a test. No shift at a vacancy or a hydride was checked. Sites with no such form, which can be most of them, give no value. Two sites that lead to one form count once, and a quantity is over those that have it in all its methods. The methods share their atoms, so they can agree on a difference that is only the sample's scatter."], "members": [{"member": "In:Ga:Zn = 0:1:2, cooled at 30 K/ps", "note": "Over 29 values, with a standard error of about 0.02. In 29, the form is of a sort that usually isn't the lowest at this charge. In 13, the form leaves a lasting rearrangement of the film. In 1, the form lies over another that a wider search found at its site.", "r²SCAN": -0.11}, {"member": "In:Ga:Zn = 1:3:6, cooled at 10 K/ps", "note": "Over 32 values, with a standard error of about 0.02. In 32, the form is of a sort that usually isn't the lowest at this charge. In 10, the form leaves a lasting rearrangement of the film.", "r²SCAN": -0.11}, {"member": "In:Ga:Zn = 1:1:2, cooled at 30 K/ps", "note": "Over 33 values, with a standard error of about 0.02. In 33, the form is of a sort that usually isn't the lowest at this charge. In 13, the form leaves a lasting rearrangement of the film. In 1, the form lies over another that a wider search found at its site."}, {"member": "In:Ga:Zn = 2:1:2, cooled at 10 K/ps", "note": "Over 28 values, with a standard error of about 0.02. In 28, the form is of a sort that usually isn't the lowest at this charge. In 8, the form leaves a lasting rearrangement of the film. In 1, the form relaxes to another structure in HSE06.", "r²SCAN": -0.09}, {"member": "In:Ga:Zn = 3:1:2, cooled at 10 K/ps", "note": "Over 28 values, with a standard error of about 0.01. In 28, the form is of a sort that usually isn't the lowest at this charge. In 8, the form leaves a lasting rearrangement of the film. In 2, the form relaxes to another structure in HSE06.", "r²SCAN": -0.1}]}, {"quantity": "the mean over a film of the change from the perfect film in the number of the cell's O other than a hydroxyl's with an initial-state shift of over +0.8 eV at charge +1", "methods_and_checks": ["Plane-wave PAW DFT in VASP 6.6.1, with the potentials In_d, Ga_d_GW, Zn, O and H, at 450 eV, in a periodic amorphous cell of about 72 metal atoms, made self-consistent at the one k-point (¼, ¼, ¼). Each run begins with a rough one in PBEsol, which in a charged cell gives a BRMIX warning, as it starts from neutral atoms. Every run is a single point at a structure that r²SCAN relaxed in our DFT code, in a cell that a learned potential had quenched. A defect's structure is a minimum from a search about one site. It needn't be the lowest there, nor its charge the stable one. The cell has one defect for about 100 O, and a uniform background cancels any charge. Its O are matched to the perfect film's by the least movement, which also names any vacant site, and a distance from the defect is from the nearest of that site and its H. r²SCAN and LAK are meta-GGAs, and HSE06 is a screened hybrid. A shift is a core electron's binding energy, as XPS sees it, less its element's mean in the perfect cell. An initial-state shift has no hole, and is that of the depth of r²SCAN's 1s level, for the metals too. A shift with the hole comes from the cost in total energy of taking an electron from one atom's O 1s, In 3d, Ga 2p or Zn 2p shell and out of the cell, while the valence electrons relax, without spin, and the atoms and the other core electrons are held. That cost less the 1s level's depth is set against its mean over eight O, or two atoms of that metal, drawn at random from the perfect cell, and the difference is added to the initial-state shift. A defect's cell is aligned with the perfect one on the levels of the half of the atoms that lie furthest from the defect. The atoms described are any hydroxyl's O, the nearest metal to any H on metal and, where electrons are trapped, the nearby metal or pair of metals whose spheres gain most s electrons in r²SCAN. Beside an H, those must also match the metals that hold the electrons in our DFT code. If that leaves no O or no metal, the most changed one is added, which is that within 4 Å whose 1s level the defect moves most, up or down. In, Ga and Zn count as bonded to O within 2.65, 2.35 and 2.5 Å, and to H within 2.45, 2.2 and 2.25, and H to O within 1.3. An initial-state shift can have the wrong sign beside a defect: in our first 450 or so defects, r²SCAN's hole added 0.4 to 1.0 eV at a hydroxyl, and took 0.3 to 1.0 eV from a metal with trapped electrons, 0.2 ± 0.1 from a hydride's metal and 0.1 ± 0.2 from an O beside a vacancy. Beside a charged defect that was alone, with no free carriers, the shifts would be roughly 0.2 eV higher for each positive charge and lower for each negative one, which can be 100% of them, and that isn't added. The few drawn atoms leave the zero of the shifts with a hole unsure by about 0.04 eV, or 8% of a shift of 0.5 eV. In five defects' cells, a cutoff of 600 eV or four k-points moved r²SCAN's shifts by at most 0.01 eV, or 2% of their mean size. Between gases, such shifts were within about 5% of those of PySCF with all electrons, though each metal had only two or three gases. No larger cell was tried, and no second code has repeated a film. Against hydroxyls' measured O 1s shifts in eight crystalline hydroxides and oxyhydroxides, r²SCAN's were 14% (0.16 eV) off on average, mostly too small, which passes our bar of 25%. LAK's and HSE06's were 12% off. In amorphous InGaZnO₄, ZnGa₂O₄ and ZnAl₂O₄, seven separations of O 1s from a metal's line, less the same in that metal's own oxide, were 92% (0.23 eV) off in r²SCAN, which misses that bar, though the sources themselves scatter by 0.1 to 0.3 eV. The shifts of metal–metal bonds in GaSe and InSe had the right sign and were 33% too small, but are too few for a test. No shift at a vacancy or a hydride was checked. Sites with no such form, which can be most of them, give no value. Two sites that lead to one form count once, and a quantity is over those that have it in all its methods. The methods share their atoms, so they can agree on a difference that is only the sample's scatter."], "members": [{"member": "In:Ga:Zn = 0:1:2, cooled at 30 K/ps", "note": "Over 27 values, with a standard error of about 0.25. In 14, the form leaves a lasting rearrangement of the film. In 1, the form lies over another that a wider search found at its site."}, {"member": "In:Ga:Zn = 1:3:6, cooled at 10 K/ps", "note": "Over 31 values, with a standard error of about 0.24. In 9, the form leaves a lasting rearrangement of the film. In 1, the form relaxes to another structure in HSE06. In 1, the form lies over another that a wider search found at its site."}, {"member": "In:Ga:Zn = 1:1:2, cooled at 30 K/ps", "note": "Over 34 values, with a standard error of about 0.19. In 3, the form lies over another that a wider search found at its site. In 7, the form leaves a lasting rearrangement of the film.", "r²SCAN": 0.74}, {"member": "In:Ga:Zn = 2:1:2, cooled at 10 K/ps", "note": "Over 28 values, with a standard error of about 0.22. In 8, the form leaves a lasting rearrangement of the film. In 5, the form lies over another that a wider search found at its site. In 1, the form relaxes to another structure in HSE06.", "r²SCAN": -0.36}, {"member": "In:Ga:Zn = 3:1:2, cooled at 10 K/ps", "note": "Over 29 values, with a standard error of about 0.23. In 4, the form leaves a lasting rearrangement of the film. In 2, the form lies over another that a wider search found at its site. In 2, the form relaxes to another structure in HSE06.", "r²SCAN": 0.14}]}, {"quantity": "the mean over a film of the change from the perfect film in the number of the cell's O other than a hydroxyl's with an initial-state shift of over +0.8 eV at charge −1 (with two electrons trapped on metals)", "methods_and_checks": ["Plane-wave PAW DFT in VASP 6.6.1, with the potentials In_d, Ga_d_GW, Zn, O and H, at 450 eV, in a periodic amorphous cell of about 72 metal atoms, made self-consistent at the one k-point (¼, ¼, ¼). Each run begins with a rough one in PBEsol, which in a charged cell gives a BRMIX warning, as it starts from neutral atoms. Every run is a single point at a structure that r²SCAN relaxed in our DFT code, in a cell that a learned potential had quenched. A defect's structure is a minimum from a search about one site. It needn't be the lowest there, nor its charge the stable one. The cell has one defect for about 100 O, and a uniform background cancels any charge. Its O are matched to the perfect film's by the least movement, which also names any vacant site, and a distance from the defect is from the nearest of that site and its H. r²SCAN and LAK are meta-GGAs, and HSE06 is a screened hybrid. A shift is a core electron's binding energy, as XPS sees it, less its element's mean in the perfect cell. An initial-state shift has no hole, and is that of the depth of r²SCAN's 1s level, for the metals too. A shift with the hole comes from the cost in total energy of taking an electron from one atom's O 1s, In 3d, Ga 2p or Zn 2p shell and out of the cell, while the valence electrons relax, without spin, and the atoms and the other core electrons are held. That cost less the 1s level's depth is set against its mean over eight O, or two atoms of that metal, drawn at random from the perfect cell, and the difference is added to the initial-state shift. A defect's cell is aligned with the perfect one on the levels of the half of the atoms that lie furthest from the defect. The atoms described are any hydroxyl's O, the nearest metal to any H on metal and, where electrons are trapped, the nearby metal or pair of metals whose spheres gain most s electrons in r²SCAN. Beside an H, those must also match the metals that hold the electrons in our DFT code. If that leaves no O or no metal, the most changed one is added, which is that within 4 Å whose 1s level the defect moves most, up or down. In, Ga and Zn count as bonded to O within 2.65, 2.35 and 2.5 Å, and to H within 2.45, 2.2 and 2.25, and H to O within 1.3. An initial-state shift can have the wrong sign beside a defect: in our first 450 or so defects, r²SCAN's hole added 0.4 to 1.0 eV at a hydroxyl, and took 0.3 to 1.0 eV from a metal with trapped electrons, 0.2 ± 0.1 from a hydride's metal and 0.1 ± 0.2 from an O beside a vacancy. Beside a charged defect that was alone, with no free carriers, the shifts would be roughly 0.2 eV higher for each positive charge and lower for each negative one, which can be 100% of them, and that isn't added. The few drawn atoms leave the zero of the shifts with a hole unsure by about 0.04 eV, or 8% of a shift of 0.5 eV. In five defects' cells, a cutoff of 600 eV or four k-points moved r²SCAN's shifts by at most 0.01 eV, or 2% of their mean size. Between gases, such shifts were within about 5% of those of PySCF with all electrons, though each metal had only two or three gases. No larger cell was tried, and no second code has repeated a film. Against hydroxyls' measured O 1s shifts in eight crystalline hydroxides and oxyhydroxides, r²SCAN's were 14% (0.16 eV) off on average, mostly too small, which passes our bar of 25%. LAK's and HSE06's were 12% off. In amorphous InGaZnO₄, ZnGa₂O₄ and ZnAl₂O₄, seven separations of O 1s from a metal's line, less the same in that metal's own oxide, were 92% (0.23 eV) off in r²SCAN, which misses that bar, though the sources themselves scatter by 0.1 to 0.3 eV. The shifts of metal–metal bonds in GaSe and InSe had the right sign and were 33% too small, but are too few for a test. No shift at a vacancy or a hydride was checked. Sites with no such form, which can be most of them, give no value. Two sites that lead to one form count once, and a quantity is over those that have it in all its methods. The methods share their atoms, so they can agree on a difference that is only the sample's scatter."], "members": [{"member": "In:Ga:Zn = 0:1:2, cooled at 30 K/ps", "note": "Over 32 values, with a standard error of about 0.18. In 32, the form is of a sort that in HSE06 is almost never as stable as charge +1, except in Ga-rich films with no In. In 17, the form leaves a lasting rearrangement of the film. In 10, the form lies over another that a wider search found at its site. In 7, the form is shallow in r²SCAN, and may ionise in a larger cell. In 1, the form relaxes to another structure in HSE06.", "r²SCAN": -0.78}, {"member": "In:Ga:Zn = 1:3:6, cooled at 10 K/ps", "note": "Over 32 values, with a standard error of about 0.18. In 32, the form is of a sort that in HSE06 is almost never as stable as charge +1, except in Ga-rich films with no In. In 4, the form lies over another that a wider search found at its site. In 9, the form is shallow in r²SCAN, and may ionise in a larger cell. In 15, the form leaves a lasting rearrangement of the film.", "r²SCAN": -0.22}, {"member": "In:Ga:Zn = 1:1:2, cooled at 30 K/ps", "note": "Over 33 values, with a standard error of about 0.17. In 20, the form leaves a lasting rearrangement of the film. In 33, the form is of a sort that in HSE06 is almost never as stable as charge +1, except in Ga-rich films with no In. In 1, the form relaxes to another structure in HSE06. In 17, the form is shallow in r²SCAN, and may ionise in a larger cell. In 8, the form lies over another that a wider search found at its site.", "r²SCAN": 0.0}, {"member": "In:Ga:Zn = 2:1:2, cooled at 10 K/ps", "note": "Over 30 values, with a standard error of about 0.23. In 19, the form is shallow in r²SCAN, and may ionise in a larger cell. In 19, the form leaves a lasting rearrangement of the film. In 30, the form is of a sort that in HSE06 is almost never as stable as charge +1, except in Ga-rich films with no In. In 6, the form lies over another that a wider search found at its site. In 2, the form relaxes to another structure in HSE06.", "r²SCAN": -0.5}, {"member": "In:Ga:Zn = 3:1:2, cooled at 10 K/ps", "note": "Over 28 values, with a standard error of about 0.22. In 20, the form is shallow in r²SCAN, and may ionise in a larger cell. In 28, the form is of a sort that in HSE06 is almost never as stable as charge +1, except in Ga-rich films with no In. In 11, the form leaves a lasting rearrangement of the film. In 3, the form relaxes to another structure in HSE06. In 3, the form lies over another that a wider search found at its site.", "r²SCAN": -0.04}]}, {"quantity": "the mean over a film of the change from the perfect film in the number of the cell's O with an initial-state shift of over +0.8 eV at charge −1", "methods_and_checks": ["Plane-wave PAW DFT in VASP 6.6.1, with the potentials In_d, Ga_d_GW, Zn, O and H, at 450 eV, in a periodic amorphous cell of about 72 metal atoms, made self-consistent at the one k-point (¼, ¼, ¼). Each run begins with a rough one in PBEsol, which in a charged cell gives a BRMIX warning, as it starts from neutral atoms. Every run is a single point at a structure that r²SCAN relaxed in our DFT code, in a cell that a learned potential had quenched. A defect's structure is a minimum from a search about one site. It needn't be the lowest there, nor its charge the stable one. The cell has one defect for about 100 O, and a uniform background cancels any charge. Its O are matched to the perfect film's by the least movement, which also names any vacant site, and a distance from the defect is from the nearest of that site and its H. r²SCAN and LAK are meta-GGAs, and HSE06 is a screened hybrid. A shift is a core electron's binding energy, as XPS sees it, less its element's mean in the perfect cell. An initial-state shift has no hole, and is that of the depth of r²SCAN's 1s level, for the metals too. A shift with the hole comes from the cost in total energy of taking an electron from one atom's O 1s, In 3d, Ga 2p or Zn 2p shell and out of the cell, while the valence electrons relax, without spin, and the atoms and the other core electrons are held. That cost less the 1s level's depth is set against its mean over eight O, or two atoms of that metal, drawn at random from the perfect cell, and the difference is added to the initial-state shift. A defect's cell is aligned with the perfect one on the levels of the half of the atoms that lie furthest from the defect. The atoms described are any hydroxyl's O, the nearest metal to any H on metal and, where electrons are trapped, the nearby metal or pair of metals whose spheres gain most s electrons in r²SCAN. Beside an H, those must also match the metals that hold the electrons in our DFT code. If that leaves no O or no metal, the most changed one is added, which is that within 4 Å whose 1s level the defect moves most, up or down. In, Ga and Zn count as bonded to O within 2.65, 2.35 and 2.5 Å, and to H within 2.45, 2.2 and 2.25, and H to O within 1.3. An initial-state shift can have the wrong sign beside a defect: in our first 450 or so defects, r²SCAN's hole added 0.4 to 1.0 eV at a hydroxyl, and took 0.3 to 1.0 eV from a metal with trapped electrons, 0.2 ± 0.1 from a hydride's metal and 0.1 ± 0.2 from an O beside a vacancy. Beside a charged defect that was alone, with no free carriers, the shifts would be roughly 0.2 eV higher for each positive charge and lower for each negative one, which can be 100% of them, and that isn't added. The few drawn atoms leave the zero of the shifts with a hole unsure by about 0.04 eV, or 8% of a shift of 0.5 eV. In five defects' cells, a cutoff of 600 eV or four k-points moved r²SCAN's shifts by at most 0.01 eV, or 2% of their mean size. Between gases, such shifts were within about 5% of those of PySCF with all electrons, though each metal had only two or three gases. No larger cell was tried, and no second code has repeated a film. Against hydroxyls' measured O 1s shifts in eight crystalline hydroxides and oxyhydroxides, r²SCAN's were 14% (0.16 eV) off on average, mostly too small, which passes our bar of 25%. LAK's and HSE06's were 12% off. In amorphous InGaZnO₄, ZnGa₂O₄ and ZnAl₂O₄, seven separations of O 1s from a metal's line, less the same in that metal's own oxide, were 92% (0.23 eV) off in r²SCAN, which misses that bar, though the sources themselves scatter by 0.1 to 0.3 eV. The shifts of metal–metal bonds in GaSe and InSe had the right sign and were 33% too small, but are too few for a test. No shift at a vacancy or a hydride was checked. Sites with no such form, which can be most of them, give no value. Two sites that lead to one form count once, and a quantity is over those that have it in all its methods. The methods share their atoms, so they can agree on a difference that is only the sample's scatter."], "members": [{"member": "In:Ga:Zn = 0:1:2, cooled at 30 K/ps", "note": "Over 29 values, with a standard error of about 0.23. In 29, the form is of a sort that usually isn't the lowest at this charge. In 13, the form leaves a lasting rearrangement of the film. In 1, the form lies over another that a wider search found at its site."}, {"member": "In:Ga:Zn = 1:3:6, cooled at 10 K/ps", "note": "Over 32 values, with a standard error of about 0.13. In 32, the form is of a sort that usually isn't the lowest at this charge. In 10, the form leaves a lasting rearrangement of the film.", "r²SCAN": -0.06}, {"member": "In:Ga:Zn = 1:1:2, cooled at 30 K/ps", "note": "Over 33 values, with a standard error of about 0.17. In 33, the form is of a sort that usually isn't the lowest at this charge. In 13, the form leaves a lasting rearrangement of the film. In 1, the form lies over another that a wider search found at its site.", "r²SCAN": -0.03}, {"member": "In:Ga:Zn = 2:1:2, cooled at 10 K/ps", "note": "Over 28 values, with a standard error of about 0.20. In 28, the form is of a sort that usually isn't the lowest at this charge. In 8, the form leaves a lasting rearrangement of the film. In 1, the form relaxes to another structure in HSE06."}, {"member": "In:Ga:Zn = 3:1:2, cooled at 10 K/ps", "note": "Over 28 values, with a standard error of about 0.16. In 28, the form is of a sort that usually isn't the lowest at this charge. In 8, the form leaves a lasting rearrangement of the film. In 2, the form relaxes to another structure in HSE06."}]}, {"quantity": "the mean over a film of the In 3d shift of a metal with a share of the trapped electrons at charge −1 (with two electrons trapped on metals), with the hole, in eV", "methods_and_checks": ["Plane-wave PAW DFT in VASP 6.6.1, with the potentials In_d, Ga_d_GW, Zn, O and H, at 450 eV, in a periodic amorphous cell of about 72 metal atoms, made self-consistent at the one k-point (¼, ¼, ¼). Each run begins with a rough one in PBEsol, which in a charged cell gives a BRMIX warning, as it starts from neutral atoms. Every run is a single point at a structure that r²SCAN relaxed in our DFT code, in a cell that a learned potential had quenched. A defect's structure is a minimum from a search about one site. It needn't be the lowest there, nor its charge the stable one. The cell has one defect for about 100 O, and a uniform background cancels any charge. Its O are matched to the perfect film's by the least movement, which also names any vacant site, and a distance from the defect is from the nearest of that site and its H. r²SCAN and LAK are meta-GGAs, and HSE06 is a screened hybrid. A shift is a core electron's binding energy, as XPS sees it, less its element's mean in the perfect cell. An initial-state shift has no hole, and is that of the depth of r²SCAN's 1s level, for the metals too. A shift with the hole comes from the cost in total energy of taking an electron from one atom's O 1s, In 3d, Ga 2p or Zn 2p shell and out of the cell, while the valence electrons relax, without spin, and the atoms and the other core electrons are held. That cost less the 1s level's depth is set against its mean over eight O, or two atoms of that metal, drawn at random from the perfect cell, and the difference is added to the initial-state shift. A defect's cell is aligned with the perfect one on the levels of the half of the atoms that lie furthest from the defect. The atoms described are any hydroxyl's O, the nearest metal to any H on metal and, where electrons are trapped, the nearby metal or pair of metals whose spheres gain most s electrons in r²SCAN. Beside an H, those must also match the metals that hold the electrons in our DFT code. If that leaves no O or no metal, the most changed one is added, which is that within 4 Å whose 1s level the defect moves most, up or down. In, Ga and Zn count as bonded to O within 2.65, 2.35 and 2.5 Å, and to H within 2.45, 2.2 and 2.25, and H to O within 1.3. An initial-state shift can have the wrong sign beside a defect: in our first 450 or so defects, r²SCAN's hole added 0.4 to 1.0 eV at a hydroxyl, and took 0.3 to 1.0 eV from a metal with trapped electrons, 0.2 ± 0.1 from a hydride's metal and 0.1 ± 0.2 from an O beside a vacancy. Beside a charged defect that was alone, with no free carriers, the shifts would be roughly 0.2 eV higher for each positive charge and lower for each negative one, which can be 100% of them, and that isn't added. The few drawn atoms leave the zero of the shifts with a hole unsure by about 0.04 eV, or 8% of a shift of 0.5 eV. In five defects' cells, a cutoff of 600 eV or four k-points moved r²SCAN's shifts by at most 0.01 eV, or 2% of their mean size. Between gases, such shifts were within about 5% of those of PySCF with all electrons, though each metal had only two or three gases. No larger cell was tried, and no second code has repeated a film. Against hydroxyls' measured O 1s shifts in eight crystalline hydroxides and oxyhydroxides, r²SCAN's were 14% (0.16 eV) off on average, mostly too small, which passes our bar of 25%. LAK's and HSE06's were 12% off. In amorphous InGaZnO₄, ZnGa₂O₄ and ZnAl₂O₄, seven separations of O 1s from a metal's line, less the same in that metal's own oxide, were 92% (0.23 eV) off in r²SCAN, which misses that bar, though the sources themselves scatter by 0.1 to 0.3 eV. The shifts of metal–metal bonds in GaSe and InSe had the right sign and were 33% too small, but are too few for a test. No shift at a vacancy or a hydride was checked. Sites with no such form, which can be most of them, give no value. Two sites that lead to one form count once, and a quantity is over those that have it in all its methods. The methods share their atoms, so they can agree on a difference that is only the sample's scatter."], "members": [{"member": "In:Ga:Zn = 1:3:6, cooled at 10 K/ps", "note": "Over 17 values, with a standard error of about 0.07. In 17, the form is of a sort that in HSE06 is almost never as stable as charge +1, except in Ga-rich films with no In. In 2, the form lies over another that a wider search found at its site. In 9, the form leaves a lasting rearrangement of the film. In 3, the form is shallow in r²SCAN, and may ionise in a larger cell.", "HSE06": -0.48}, {"member": "In:Ga:Zn = 1:1:2, cooled at 30 K/ps", "note": "Over 29 values, with a standard error of about 0.06. In 18, the form leaves a lasting rearrangement of the film. In 29, the form is of a sort that in HSE06 is almost never as stable as charge +1, except in Ga-rich films with no In. In 1, the form relaxes to another structure in HSE06. In 18, the form is shallow in r²SCAN, and may ionise in a larger cell. In 7, the form lies over another that a wider search found at its site.", "r²SCAN": -0.51, "LAK": -0.52, "HSE06": -0.59}, {"member": "In:Ga:Zn = 2:1:2, cooled at 10 K/ps", "note": "Over 34 values, with a standard error of about 0.04. In 22, the form is shallow in r²SCAN, and may ionise in a larger cell. In 20, the form leaves a lasting rearrangement of the film. In 34, the form is of a sort that in HSE06 is almost never as stable as charge +1, except in Ga-rich films with no In. In 8, the form lies over another that a wider search found at its site. In 3, the form relaxes to another structure in HSE06.", "r²SCAN": -0.48, "LAK": -0.51, "HSE06": -0.57}, {"member": "In:Ga:Zn = 3:1:2, cooled at 10 K/ps", "note": "Over 34 values, with a standard error of about 0.05. In 25, the form is shallow in r²SCAN, and may ionise in a larger cell. In 34, the form is of a sort that in HSE06 is almost never as stable as charge +1, except in Ga-rich films with no In. In 18, the form leaves a lasting rearrangement of the film. In 6, the form relaxes to another structure in HSE06.", "r²SCAN": -0.43, "LAK": -0.45, "HSE06": -0.51}]}, {"quantity": "the mean over a film of the In 3d shift of the most changed metal within 4 Å at charge +1, with the hole, in eV", "methods_and_checks": ["Plane-wave PAW DFT in VASP 6.6.1, with the potentials In_d, Ga_d_GW, Zn, O and H, at 450 eV, in a periodic amorphous cell of about 72 metal atoms, made self-consistent at the one k-point (¼, ¼, ¼). Each run begins with a rough one in PBEsol, which in a charged cell gives a BRMIX warning, as it starts from neutral atoms. Every run is a single point at a structure that r²SCAN relaxed in our DFT code, in a cell that a learned potential had quenched. A defect's structure is a minimum from a search about one site. It needn't be the lowest there, nor its charge the stable one. The cell has one defect for about 100 O, and a uniform background cancels any charge. Its O are matched to the perfect film's by the least movement, which also names any vacant site, and a distance from the defect is from the nearest of that site and its H. r²SCAN and LAK are meta-GGAs, and HSE06 is a screened hybrid. A shift is a core electron's binding energy, as XPS sees it, less its element's mean in the perfect cell. An initial-state shift has no hole, and is that of the depth of r²SCAN's 1s level, for the metals too. A shift with the hole comes from the cost in total energy of taking an electron from one atom's O 1s, In 3d, Ga 2p or Zn 2p shell and out of the cell, while the valence electrons relax, without spin, and the atoms and the other core electrons are held. That cost less the 1s level's depth is set against its mean over eight O, or two atoms of that metal, drawn at random from the perfect cell, and the difference is added to the initial-state shift. A defect's cell is aligned with the perfect one on the levels of the half of the atoms that lie furthest from the defect. The atoms described are any hydroxyl's O, the nearest metal to any H on metal and, where electrons are trapped, the nearby metal or pair of metals whose spheres gain most s electrons in r²SCAN. Beside an H, those must also match the metals that hold the electrons in our DFT code. If that leaves no O or no metal, the most changed one is added, which is that within 4 Å whose 1s level the defect moves most, up or down. In, Ga and Zn count as bonded to O within 2.65, 2.35 and 2.5 Å, and to H within 2.45, 2.2 and 2.25, and H to O within 1.3. An initial-state shift can have the wrong sign beside a defect: in our first 450 or so defects, r²SCAN's hole added 0.4 to 1.0 eV at a hydroxyl, and took 0.3 to 1.0 eV from a metal with trapped electrons, 0.2 ± 0.1 from a hydride's metal and 0.1 ± 0.2 from an O beside a vacancy. Beside a charged defect that was alone, with no free carriers, the shifts would be roughly 0.2 eV higher for each positive charge and lower for each negative one, which can be 100% of them, and that isn't added. The few drawn atoms leave the zero of the shifts with a hole unsure by about 0.04 eV, or 8% of a shift of 0.5 eV. In five defects' cells, a cutoff of 600 eV or four k-points moved r²SCAN's shifts by at most 0.01 eV, or 2% of their mean size. Between gases, such shifts were within about 5% of those of PySCF with all electrons, though each metal had only two or three gases. No larger cell was tried, and no second code has repeated a film. Against hydroxyls' measured O 1s shifts in eight crystalline hydroxides and oxyhydroxides, r²SCAN's were 14% (0.16 eV) off on average, mostly too small, which passes our bar of 25%. LAK's and HSE06's were 12% off. In amorphous InGaZnO₄, ZnGa₂O₄ and ZnAl₂O₄, seven separations of O 1s from a metal's line, less the same in that metal's own oxide, were 92% (0.23 eV) off in r²SCAN, which misses that bar, though the sources themselves scatter by 0.1 to 0.3 eV. The shifts of metal–metal bonds in GaSe and InSe had the right sign and were 33% too small, but are too few for a test. No shift at a vacancy or a hydride was checked. Sites with no such form, which can be most of them, give no value. Two sites that lead to one form count once, and a quantity is over those that have it in all its methods. The methods share their atoms, so they can agree on a difference that is only the sample's scatter."], "members": [{"member": "In:Ga:Zn = 1:1:2, cooled at 30 K/ps", "note": "Over 6 values, with a standard error of about 0.10. In 2, the form leaves a lasting rearrangement of the film.", "r²SCAN": 0.13, "LAK": 0.14, "HSE06": 0.15}, {"member": "In:Ga:Zn = 2:1:2, cooled at 10 K/ps", "note": "Over 12 values, with a standard error of about 0.07. In 4, the form leaves a lasting rearrangement of the film. In 3, the form lies over another that a wider search found at its site.", "r²SCAN": 0.3, "LAK": 0.31, "HSE06": 0.31}, {"member": "In:Ga:Zn = 3:1:2, cooled at 10 K/ps", "note": "Over 11 values, with a standard error of about 0.08. In 1, the form leaves a lasting rearrangement of the film. In 1, the form relaxes to another structure in HSE06.", "r²SCAN": 0.14, "LAK": 0.15, "HSE06": 0.15}], "agreement": {"margin": 0.14, "all methods": {"on_each_member's_sign": {"agree": 1, "disagree": 0, "too_close_to_tell": 2}, "on_each_pair's_order": {"agree": 2, "disagree": 0, "too_close_to_tell": 1}}, "LAK against r²SCAN": {"on_each_member's_sign": {"agree": 1, "disagree": 0, "too_close_to_tell": 2}, "on_each_pair's_order": {"agree": 2, "disagree": 0, "too_close_to_tell": 1}, "mean_difference": 0.01, "mean_absolute_difference_as_percent_of_the_mean_size": 5.3, "mean_absolute_difference_in_changes_between_members_as_percent_of_their_mean_size": null}, "HSE06 against r²SCAN": {"on_each_member's_sign": {"agree": 1, "disagree": 0, "too_close_to_tell": 2}, "on_each_pair's_order": {"agree": 2, "disagree": 0, "too_close_to_tell": 1}, "mean_difference": 0.0133, "mean_absolute_difference_as_percent_of_the_mean_size": 7.0, "mean_absolute_difference_in_changes_between_members_as_percent_of_their_mean_size": null}}}, {"quantity": "the mean over a film of the In 3d shift of the nearest metal to an H on metal at charge −1, with the hole, in eV", "methods_and_checks": ["Plane-wave PAW DFT in VASP 6.6.1, with the potentials In_d, Ga_d_GW, Zn, O and H, at 450 eV, in a periodic amorphous cell of about 72 metal atoms, made self-consistent at the one k-point (¼, ¼, ¼). Each run begins with a rough one in PBEsol, which in a charged cell gives a BRMIX warning, as it starts from neutral atoms. Every run is a single point at a structure that r²SCAN relaxed in our DFT code, in a cell that a learned potential had quenched. A defect's structure is a minimum from a search about one site. It needn't be the lowest there, nor its charge the stable one. The cell has one defect for about 100 O, and a uniform background cancels any charge. Its O are matched to the perfect film's by the least movement, which also names any vacant site, and a distance from the defect is from the nearest of that site and its H. r²SCAN and LAK are meta-GGAs, and HSE06 is a screened hybrid. A shift is a core electron's binding energy, as XPS sees it, less its element's mean in the perfect cell. An initial-state shift has no hole, and is that of the depth of r²SCAN's 1s level, for the metals too. A shift with the hole comes from the cost in total energy of taking an electron from one atom's O 1s, In 3d, Ga 2p or Zn 2p shell and out of the cell, while the valence electrons relax, without spin, and the atoms and the other core electrons are held. That cost less the 1s level's depth is set against its mean over eight O, or two atoms of that metal, drawn at random from the perfect cell, and the difference is added to the initial-state shift. A defect's cell is aligned with the perfect one on the levels of the half of the atoms that lie furthest from the defect. The atoms described are any hydroxyl's O, the nearest metal to any H on metal and, where electrons are trapped, the nearby metal or pair of metals whose spheres gain most s electrons in r²SCAN. Beside an H, those must also match the metals that hold the electrons in our DFT code. If that leaves no O or no metal, the most changed one is added, which is that within 4 Å whose 1s level the defect moves most, up or down. In, Ga and Zn count as bonded to O within 2.65, 2.35 and 2.5 Å, and to H within 2.45, 2.2 and 2.25, and H to O within 1.3. An initial-state shift can have the wrong sign beside a defect: in our first 450 or so defects, r²SCAN's hole added 0.4 to 1.0 eV at a hydroxyl, and took 0.3 to 1.0 eV from a metal with trapped electrons, 0.2 ± 0.1 from a hydride's metal and 0.1 ± 0.2 from an O beside a vacancy. Beside a charged defect that was alone, with no free carriers, the shifts would be roughly 0.2 eV higher for each positive charge and lower for each negative one, which can be 100% of them, and that isn't added. The few drawn atoms leave the zero of the shifts with a hole unsure by about 0.04 eV, or 8% of a shift of 0.5 eV. In five defects' cells, a cutoff of 600 eV or four k-points moved r²SCAN's shifts by at most 0.01 eV, or 2% of their mean size. Between gases, such shifts were within about 5% of those of PySCF with all electrons, though each metal had only two or three gases. No larger cell was tried, and no second code has repeated a film. Against hydroxyls' measured O 1s shifts in eight crystalline hydroxides and oxyhydroxides, r²SCAN's were 14% (0.16 eV) off on average, mostly too small, which passes our bar of 25%. LAK's and HSE06's were 12% off. In amorphous InGaZnO₄, ZnGa₂O₄ and ZnAl₂O₄, seven separations of O 1s from a metal's line, less the same in that metal's own oxide, were 92% (0.23 eV) off in r²SCAN, which misses that bar, though the sources themselves scatter by 0.1 to 0.3 eV. The shifts of metal–metal bonds in GaSe and InSe had the right sign and were 33% too small, but are too few for a test. No shift at a vacancy or a hydride was checked. Sites with no such form, which can be most of them, give no value. Two sites that lead to one form count once, and a quantity is over those that have it in all its methods. The methods share their atoms, so they can agree on a difference that is only the sample's scatter."], "members": [{"member": "In:Ga:Zn = 2:1:2, cooled at 10 K/ps", "note": "Over 7 values, with a standard error of about 0.08. In 7, the form is of a sort that usually isn't the lowest at this charge. In 1, the form relaxes to another structure in HSE06. In 2, the form leaves a lasting rearrangement of the film.", "r²SCAN": -0.07, "LAK": -0.07, "HSE06": -0.1}, {"member": "In:Ga:Zn = 3:1:2, cooled at 10 K/ps", "note": "Over 10 values, with a standard error of about 0.06. In 10, the form is of a sort that usually isn't the lowest at this charge. In 3, the form leaves a lasting rearrangement of the film.", "r²SCAN": -0.08, "LAK": -0.08, "HSE06": -0.1}], "agreement": {"margin": 0.11, "all methods": {"on_each_member's_sign": {"agree": 0, "disagree": 0, "too_close_to_tell": 2}, "on_each_pair's_order": {"agree": 0, "disagree": 0, "too_close_to_tell": 1}}, "LAK against r²SCAN": {"on_each_member's_sign": {"agree": 0, "disagree": 0, "too_close_to_tell": 2}, "on_each_pair's_order": {"agree": 0, "disagree": 0, "too_close_to_tell": 1}, "mean_difference": 0.0, "mean_absolute_difference_as_percent_of_the_mean_size": null, "mean_absolute_difference_in_changes_between_members_as_percent_of_their_mean_size": null}, "HSE06 against r²SCAN": {"on_each_member's_sign": {"agree": 0, "disagree": 0, "too_close_to_tell": 2}, "on_each_pair's_order": {"agree": 0, "disagree": 0, "too_close_to_tell": 1}, "mean_difference": -0.025, "mean_absolute_difference_as_percent_of_the_mean_size": null, "mean_absolute_difference_in_changes_between_members_as_percent_of_their_mean_size": null}}}]}